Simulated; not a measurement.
{"material": "Pb in Mo at 650 K", "family": "solutes at the grain boundaries of liners, plugs and other chip metals", "design": {"metal": "Mo", "solute": "Pb", "kelvin": 650}, "subject": "A solute's segregation to high-angle grain boundaries of a metal", "method": "The DFT code: r²SCAN with PAW at 420 eV and Gaussian smearing of 0.2 eV, extrapolated to none, with spin where the host is Co, and a starting spin on solutes that may keep one. One solute lies in a crystal of 96 to 128 atoms, or at one of three high-angle boundaries in a periodic bicrystal of 80 to 112. The learned potential PET-OMat (or PET-MAD, for Ti, and for O and F in Co, Mo and W) picks up to four sites at each, and DFT relaxes them. The boundaries' widths, the harmonic vibrations and the thermal expansion come from such a potential. White and Coghlan's isotherm combines the sites. Each energy is corrected, from DFT's stress, for the strain that the cell would release if the grain could swell or the boundary widen. The boundary's stiffness is the potential's.", "check_against_measurements": {"summary": "No usable free energy of one solute was found measured in any of these metals, so the checks are on others. On fourteen pairs in Cu, Ni, Al, Pt and Nb, the change between two solutes was 0.28 eV off, against 0.46 for predicting no change, and on ten in Fe it was 0.55 against 0.35, mostly since P and S were 1.1 and 0.7 eV too strong, with nearly every large change in the right direction. The measured values were about 0.6 of ours, so the error grows with the strength. Four pairs in hcp metals were checked, which is too few for a verdict. Ca and Y in Mg (−0.37 and −0.25 eV) were near the −0.32 and −0.27 that we derived from single boundaries' profiles (Mouhib 2024, whose own value from the peak is about −0.16, and Robson 2016). Co and Cr in Zr were too strong by 1.2 and 0.5 eV, against tracer diffusion's −0.07 and 0 (Corvalán Moya 2007), and the cause is unchecked. In an as-grown Ru film, which needn't be at equilibrium, one impurity that segregates in our calculation wasn't enriched at the boundaries (Wang and co-workers). Nothing checks the deepest site or the added volume, and the clean boundaries' energies, which the reports print, failed a check against hot metals, by threefold in W and Mo.", "properties": {"free energy of segregation to the boundaries": {"bar": "unchecked", "least_change_taken_as_resolved": "0.7 eV"}}, "failed": {"a clean boundary's energy": "an error in a change of 0.60 in the logarithm, against a bar of 0.30 and 0.50 for predicting no change"}}, "limits": "Three ordered boundaries stand for a polycrystal's. The sites fill independently, so solutes neither attract nor repel one another, beyond their own images 5 to 10 Å away. Whether the solute would dissolve or precipitate isn't tested. A site is set aside if the boundary rebuilds around it and stays so without the solute. In the small cell one grain can slide about 1 Å towards a solute. Such sites are kept, and their number is rough. A solute with no preference comes out near −0.05 eV, since the sites that are counted can make several monolayers. The boundaries in Ti, hcp Co and Au include twins or other boundaries of low energy, since some that are more general rebuild in the potential. r²SCAN in the DFT code gives hcp Co a fault of −75 mJ/m², against a measured 27 (Korner 1983), and magnetises Pd, which is held nonmagnetic here. The causes are unchecked. A solute with spin starts from one state in each cell, and no lower one is sought. In test cells of non-magnetic metals, of which only Cu's had a grain boundary, other starts lowered none by more than 0.13 eV, except Co in Au (0.7 eV). At the twist boundaries of Ti and hcp Co, the k-mesh lacks some of the cell's symmetry along its long axis, which the DFT code may warn of. The effect wasn't measured.", "values": [{"property": "volume that one dissolved atom adds", "value": 6.362, "unit": "Å³"}, {"property": "free energy of segregation to the boundaries", "value": -1.435, "unit": "eV"}, {"property": "segregation energy at the deepest site that was calculated", "value": -1.705, "unit": "eV"}], "free_energy_of_segregation_eV_by_kelvin": {"400": -1.511, "500": -1.481, "600": -1.45, "700": -1.42, "800": -1.393, "900": -1.37}, "report": "Mo is bcc here, with a = 3.151 Å and a bulk modulus of 271 GPa.\nIn the grain, Pb (in place of one Mo, 14 neighbours at 2.82–3.15 Å and the next at 4.48) changes the volume by +6.36 Å³, or +41% of one Mo atom's. The learned potential PET-OMat relaxed that cell, and r²SCAN relaxed it further.\nThe energy to move one Pb from the grain to each site, without vibrations, so that a negative one attracts it. The learned potential PET-OMat picked and first relaxed these sites, and r²SCAN in the DFT code relaxed them further wherever its forces asked for that. A site's number names a place in that clean boundary, and is the same for every solute in this metal. Its count can take in other sites that are nearly alike.\n  Σ3(111) tilt, clean 2.05 J/m² at 0 K:\n    -1.69 eV, counted as 5.8 sites/nm² (in place of one Mo, 0.0 Å from site 3, 14 neighbours at 2.89–3.32 Å and the next at 4.45)\n    -1.07 eV, counted as 5.8 sites/nm² (in place of one Mo, 0.4 Å from site 2, 10 neighbours at 2.74–3.20 Å and the next at 3.42)\n    -0.99 eV, counted as 5.8 sites/nm² (in place of one Mo, 0.4 Å from site 2, 10 neighbours at 2.74–3.22 Å and the next at 3.43)\n  Σ5(310) tilt, clean 1.83 J/m² at 0 K:\n    -1.14 eV, counted as 6.4 sites/nm² (in place of one Mo, 0.2 Å from site 1, 14 neighbours at 2.72–3.40 Å and the next at 4.09)\n    -0.80 eV, counted as 12.7 sites/nm² (in place of one Mo, 0.1 Å from site 2, with like sites only 2.54 Å apart, 13 neighbours at 2.65–3.34 Å and the next at 3.91)\n    -0.52 eV, counted as 12.7 sites/nm² (in place of one Mo, 0.1 Å from site 3, 13 neighbours at 2.76–3.22 Å and the next at 3.94)\n  Σ5(210) tilt, clean 2.24 J/m² at 0 K:\n    -1.70 eV, counted as 4.5 sites/nm² (in place of one Mo, 0.2 Å from site 3, 12 neighbours at 2.66–3.34 Å and the next at 3.81)\n    -1.58 eV, counted as 4.5 sites/nm² (in place of one Mo, 0.1 Å from site 4, 12 neighbours at 2.65–3.34 Å and the next at 3.85)\n    -1.58 eV, counted as 4.5 sites/nm² (in place of one Mo, 0.2 Å from site 2, 16 neighbours at 2.91–3.60 Å and the next at 4.54)\nTo the three boundaries together, at 650 K and a quarter of a monolayer, the free energy of segregation is -1.44 eV. It would be -1.57 without the vibrations and thermal expansion, which are the learned potential's, on the structures that it relaxed.", "cells": [{"cell": "clean grain", "k_mesh": [6, 6, 6], "energy_eV": -635852.1504372944, "stress_GPa": [[0.0661, 0.0, -0.0], [0.0, 0.0661, 0.0], [-0.0, 0.0, 0.0661]], "total_site_moment_bohr_magnetons": 0.0, "start_made_by": "the ideal lattice", "start_angstrom": {"symbols": ["Mo", "Mo", "Mo", "Mo", "Mo", "Mo", "Mo", "Mo", "Mo", "Mo", "Mo", "Mo", "Mo", "Mo", "Mo", "Mo", "Mo", "Mo", "Mo", "Mo", "Mo", "Mo", "Mo", "Mo", "Mo", "Mo", "Mo", "Mo", "Mo", "Mo", "Mo", "Mo", "Mo", "Mo", "Mo", "Mo", "Mo", "Mo", "Mo", "Mo", "Mo", "Mo", "Mo", "Mo", "Mo", "Mo", "Mo", "Mo", "Mo", "Mo", "Mo", "Mo", "Mo", "Mo", "Mo", "Mo", "Mo", "Mo", "Mo", "Mo", "Mo", "Mo", "Mo", "Mo", "Mo", "Mo", "Mo", "Mo", "Mo", "Mo", "Mo", "Mo", "Mo", "Mo", "Mo", "Mo", "Mo", "Mo", "Mo", "Mo", "Mo", "Mo", "Mo", "Mo", "Mo", "Mo", "Mo", "Mo", "Mo", "Mo", "Mo", "Mo", "Mo", "Mo", "Mo", "Mo", "Mo", "Mo", "Mo", "Mo", "Mo", "Mo", "Mo", "Mo", "Mo", "Mo", "Mo", "Mo", "Mo", "Mo", "Mo", "Mo", "Mo", "Mo", "Mo", "Mo", "Mo", "Mo", "Mo", "Mo", "Mo", "Mo", "Mo", "Mo", "Mo", "Mo", "Mo", "Mo"], "cell": [[12.6044, 0.0, 0.0], [0.0, 12.6044, 0.0], [0.0, 0.0, 12.6044]], "positions": [[0.0, 0.0, 0.0], [1.57555, 1.57555, 1.57555], [0.0, 0.0, 3.1511], [1.57555, 1.57555, 4.72665], [0.0, 0.0, 6.3022], [1.57555, 1.57555, 7.87775], [0.0, 0.0, 9.4533], [1.57555, 1.57555, 11.02885], [0.0, 3.1511, 0.0], [1.57555, 4.72665, 1.57555], [0.0, 3.1511, 3.1511], [1.57555, 4.72665, 4.72665], [0.0, 3.1511, 6.3022], [1.57555, 4.72665, 7.87775], [0.0, 3.1511, 9.4533], [1.57555, 4.72665, 11.02885], [0.0, 6.3022, 0.0], [1.57555, 7.87775, 1.57555], [0.0, 6.3022, 3.1511], [1.57555, 7.87775, 4.72665], [0.0, 6.3022, 6.3022], [1.57555, 7.87775, 7.87775], [0.0, 6.3022, 9.4533], [1.57555, 7.87775, 11.02885], [0.0, 9.4533, 0.0], [1.57555, 11.02885, 1.57555], [0.0, 9.4533, 3.1511], [1.57555, 11.02885, 4.72665], [0.0, 9.4533, 6.3022], [1.57555, 11.02885, 7.87775], [0.0, 9.4533, 9.4533], [1.57555, 11.02885, 11.02885], [3.1511, 0.0, 0.0], [4.72665, 1.57555, 1.57555], [3.1511, 0.0, 3.1511], [4.72665, 1.57555, 4.72665], [3.1511, 0.0, 6.3022], [4.72665, 1.57555, 7.87775], [3.1511, 0.0, 9.4533], [4.72665, 1.57555, 11.02885], [3.1511, 3.1511, 0.0], [4.72665, 4.72665, 1.57555], [3.1511, 3.1511, 3.1511], [4.72665, 4.72665, 4.72665], [3.1511, 3.1511, 6.3022], [4.72665, 4.72665, 7.87775], [3.1511, 3.1511, 9.4533], [4.72665, 4.72665, 11.02885], [3.1511, 6.3022, 0.0], [4.72665, 7.87775, 1.57555], [3.1511, 6.3022, 3.1511], [4.72665, 7.87775, 4.72665], [3.1511, 6.3022, 6.3022], [4.72665, 7.87775, 7.87775], [3.1511, 6.3022, 9.4533], [4.72665, 7.87775, 11.02885], [3.1511, 9.4533, 0.0], [4.72665, 11.02885, 1.57555], [3.1511, 9.4533, 3.1511], [4.72665, 11.02885, 4.72665], [3.1511, 9.4533, 6.3022], [4.72665, 11.02885, 7.87775], [3.1511, 9.4533, 9.4533], [4.72665, 11.02885, 11.02885], [6.3022, 0.0, 0.0], [7.87775, 1.57555, 1.57555], [6.3022, 0.0, 3.1511], [7.87775, 1.57555, 4.72665], [6.3022, 0.0, 6.3022], [7.87775, 1.57555, 7.87775], [6.3022, 0.0, 9.4533], [7.87775, 1.57555, 11.02885], [6.3022, 3.1511, 0.0], [7.87775, 4.72665, 1.57555], [6.3022, 3.1511, 3.1511], [7.87775, 4.72665, 4.72665], [6.3022, 3.1511, 6.3022], [7.87775, 4.72665, 7.87775], [6.3022, 3.1511, 9.4533], [7.87775, 4.72665, 11.02885], [6.3022, 6.3022, 0.0], [7.87775, 7.87775, 1.57555], [6.3022, 6.3022, 3.1511], [7.87775, 7.87775, 4.72665], [6.3022, 6.3022, 6.3022], [7.87775, 7.87775, 7.87775], [6.3022, 6.3022, 9.4533], [7.87775, 7.87775, 11.02885], [6.3022, 9.4533, 0.0], [7.87775, 11.02885, 1.57555], [6.3022, 9.4533, 3.1511], [7.87775, 11.02885, 4.72665], [6.3022, 9.4533, 6.3022], [7.87775, 11.02885, 7.87775], [6.3022, 9.4533, 9.4533], [7.87775, 11.02885, 11.02885], [9.4533, 0.0, 0.0], [11.02885, 1.57555, 1.57555], [9.4533, 0.0, 3.1511], [11.02885, 1.57555, 4.72665], [9.4533, 0.0, 6.3022], [11.02885, 1.57555, 7.87775], [9.4533, 0.0, 9.4533], [11.02885, 1.57555, 11.02885], [9.4533, 3.1511, 0.0], [11.02885, 4.72665, 1.57555], [9.4533, 3.1511, 3.1511], [11.02885, 4.72665, 4.72665], [9.4533, 3.1511, 6.3022], [11.02885, 4.72665, 7.87775], [9.4533, 3.1511, 9.4533], [11.02885, 4.72665, 11.02885], [9.4533, 6.3022, 0.0], [11.02885, 7.87775, 1.57555], [9.4533, 6.3022, 3.1511], [11.02885, 7.87775, 4.72665], [9.4533, 6.3022, 6.3022], [11.02885, 7.87775, 7.87775], [9.4533, 6.3022, 9.4533], [11.02885, 7.87775, 11.02885], [9.4533, 9.4533, 0.0], [11.02885, 11.02885, 1.57555], [9.4533, 9.4533, 3.1511], [11.02885, 11.02885, 4.72665], [9.4533, 9.4533, 6.3022], [11.02885, 11.02885, 7.87775], [9.4533, 9.4533, 9.4533], [11.02885, 11.02885, 11.02885]]}, "relaxed_by_dft_angstrom": {"symbols": ["Mo", "Mo", "Mo", "Mo", "Mo", "Mo", "Mo", "Mo", "Mo", "Mo", "Mo", "Mo", "Mo", "Mo", "Mo", "Mo", "Mo", "Mo", "Mo", "Mo", "Mo", "Mo", "Mo", "Mo", "Mo", "Mo", "Mo", "Mo", "Mo", "Mo", "Mo", "Mo", "Mo", "Mo", "Mo", "Mo", "Mo", "Mo", "Mo", "Mo", "Mo", "Mo", "Mo", "Mo", "Mo", "Mo", "Mo", "Mo", "Mo", "Mo", "Mo", "Mo", "Mo", "Mo", "Mo", "Mo", "Mo", "Mo", "Mo", "Mo", "Mo", "Mo", "Mo", "Mo", "Mo", "Mo", "Mo", "Mo", "Mo", "Mo", "Mo", "Mo", "Mo", "Mo", "Mo", "Mo", "Mo", "Mo", "Mo", "Mo", "Mo", "Mo", "Mo", "Mo", "Mo", "Mo", "Mo", "Mo", "Mo", "Mo", "Mo", "Mo", "Mo", "Mo", "Mo", "Mo", "Mo", "Mo", "Mo", "Mo", "Mo", "Mo", "Mo", "Mo", "Mo", "Mo", "Mo", "Mo", "Mo", "Mo", "Mo", "Mo", "Mo", "Mo", "Mo", "Mo", "Mo", "Mo", "Mo", "Mo", "Mo", "Mo", "Mo", "Mo", "Mo", "Mo", "Mo", "Mo"], "cell": [[12.6044, 0.0, 0.0], [0.0, 12.6044, 0.0], [0.0, 0.0, 12.6044]], "positions": [[0.0, 0.0, 0.0], [1.57555, 1.57555, 1.57555], [0.0, 0.0, 3.1511], [1.57555, 1.57555, 4.72665], [0.0, 0.0, 6.3022], [1.57555, 1.57555, 7.87775], [0.0, 0.0, 9.4533], [1.57555, 1.57555, 11.02885], [0.0, 3.1511, 0.0], [1.57555, 4.72665, 1.57555], [0.0, 3.1511, 3.1511], [1.57555, 4.72665, 4.72665], [0.0, 3.1511, 6.3022], [1.57555, 4.72665, 7.87775], [0.0, 3.1511, 9.4533], [1.57555, 4.72665, 11.02885], [0.0, 6.3022, 0.0], [1.57555, 7.87775, 1.57555], [0.0, 6.3022, 3.1511], [1.57555, 7.87775, 4.72665], [0.0, 6.3022, 6.3022], [1.57555, 7.87775, 7.87775], [0.0, 6.3022, 9.4533], [1.57555, 7.87775, 11.02885], [0.0, 9.4533, 0.0], [1.57555, 11.02885, 1.57555], [0.0, 9.4533, 3.1511], [1.57555, 11.02885, 4.72665], [0.0, 9.4533, 6.3022], [1.57555, 11.02885, 7.87775], [0.0, 9.4533, 9.4533], [1.57555, 11.02885, 11.02885], [3.1511, 0.0, 0.0], [4.72665, 1.57555, 1.57555], [3.1511, 0.0, 3.1511], [4.72665, 1.57555, 4.72665], [3.1511, 0.0, 6.3022], [4.72665, 1.57555, 7.87775], [3.1511, 0.0, 9.4533], [4.72665, 1.57555, 11.02885], [3.1511, 3.1511, 0.0], [4.72665, 4.72665, 1.57555], [3.1511, 3.1511, 3.1511], [4.72665, 4.72665, 4.72665], [3.1511, 3.1511, 6.3022], [4.72665, 4.72665, 7.87775], [3.1511, 3.1511, 9.4533], [4.72665, 4.72665, 11.02885], [3.1511, 6.3022, 0.0], [4.72665, 7.87775, 1.57555], [3.1511, 6.3022, 3.1511], [4.72665, 7.87775, 4.72665], [3.1511, 6.3022, 6.3022], [4.72665, 7.87775, 7.87775], [3.1511, 6.3022, 9.4533], [4.72665, 7.87775, 11.02885], [3.1511, 9.4533, 0.0], [4.72665, 11.02885, 1.57555], [3.1511, 9.4533, 3.1511], [4.72665, 11.02885, 4.72665], [3.1511, 9.4533, 6.3022], [4.72665, 11.02885, 7.87775], [3.1511, 9.4533, 9.4533], [4.72665, 11.02885, 11.02885], [6.3022, 0.0, 0.0], [7.87775, 1.57555, 1.57555], [6.3022, 0.0, 3.1511], [7.87775, 1.57555, 4.72665], [6.3022, 0.0, 6.3022], [7.87775, 1.57555, 7.87775], [6.3022, 0.0, 9.4533], [7.87775, 1.57555, 11.02885], [6.3022, 3.1511, 0.0], [7.87775, 4.72665, 1.57555], [6.3022, 3.1511, 3.1511], [7.87775, 4.72665, 4.72665], [6.3022, 3.1511, 6.3022], [7.87775, 4.72665, 7.87775], [6.3022, 3.1511, 9.4533], [7.87775, 4.72665, 11.02885], [6.3022, 6.3022, 0.0], [7.87775, 7.87775, 1.57555], [6.3022, 6.3022, 3.1511], [7.87775, 7.87775, 4.72665], [6.3022, 6.3022, 6.3022], [7.87775, 7.87775, 7.87775], [6.3022, 6.3022, 9.4533], [7.87775, 7.87775, 11.02885], [6.3022, 9.4533, 0.0], [7.87775, 11.02885, 1.57555], [6.3022, 9.4533, 3.1511], [7.87775, 11.02885, 4.72665], [6.3022, 9.4533, 6.3022], [7.87775, 11.02885, 7.87775], [6.3022, 9.4533, 9.4533], [7.87775, 11.02885, 11.02885], [9.4533, 0.0, 0.0], [11.02885, 1.57555, 1.57555], [9.4533, 0.0, 3.1511], [11.02885, 1.57555, 4.72665], [9.4533, 0.0, 6.3022], [11.02885, 1.57555, 7.87775], [9.4533, 0.0, 9.4533], [11.02885, 1.57555, 11.02885], [9.4533, 3.1511, 0.0], [11.02885, 4.72665, 1.57555], [9.4533, 3.1511, 3.1511], [11.02885, 4.72665, 4.72665], [9.4533, 3.1511, 6.3022], [11.02885, 4.72665, 7.87775], [9.4533, 3.1511, 9.4533], [11.02885, 4.72665, 11.02885], [9.4533, 6.3022, 0.0], [11.02885, 7.87775, 1.57555], [9.4533, 6.3022, 3.1511], [11.02885, 7.87775, 4.72665], [9.4533, 6.3022, 6.3022], [11.02885, 7.87775, 7.87775], [9.4533, 6.3022, 9.4533], [11.02885, 7.87775, 11.02885], [9.4533, 9.4533, 0.0], [11.02885, 11.02885, 1.57555], [9.4533, 9.4533, 3.1511], [11.02885, 11.02885, 4.72665], [9.4533, 9.4533, 6.3022], [11.02885, 11.02885, 7.87775], [9.4533, 9.4533, 9.4533], [11.02885, 11.02885, 11.02885]]}}, {"cell": "grain with one Pb", "site": "in place of one Mo, 14 neighbours at 2.82–3.15 Å and the next at 4.48", "energy_from_the_grain_eV": 0.0, "k_mesh": [6, 6, 6], "energy_eV": -642803.245696763, "stress_GPa": [[-0.7942, -0.0, -0.0], [-0.0, -0.7942, -0.0], [-0.0, -0.0, -0.7942]], "total_site_moment_bohr_magnetons": 0.0, "start_made_by": "relaxation in the learned potential PET-OMat", "start_angstrom": {"symbols": ["Pb", "Mo", "Mo", "Mo", "Mo", "Mo", "Mo", "Mo", "Mo", "Mo", "Mo", "Mo", "Mo", "Mo", "Mo", "Mo", "Mo", "Mo", "Mo", "Mo", "Mo", "Mo", "Mo", "Mo", "Mo", "Mo", "Mo", "Mo", "Mo", "Mo", "Mo", "Mo", "Mo", "Mo", "Mo", "Mo", "Mo", "Mo", "Mo", "Mo", "Mo", "Mo", "Mo", "Mo", "Mo", "Mo", "Mo", "Mo", "Mo", "Mo", "Mo", "Mo", "Mo", "Mo", "Mo", "Mo", "Mo", "Mo", "Mo", "Mo", "Mo", "Mo", "Mo", "Mo", "Mo", "Mo", "Mo", "Mo", "Mo", "Mo", "Mo", "Mo", "Mo", "Mo", "Mo", "Mo", "Mo", "Mo", "Mo", "Mo", "Mo", "Mo", "Mo", "Mo", "Mo", "Mo", "Mo", "Mo", "Mo", "Mo", "Mo", "Mo", "Mo", "Mo", "Mo", "Mo", "Mo", "Mo", "Mo", "Mo", "Mo", "Mo", "Mo", "Mo", "Mo", "Mo", "Mo", "Mo", "Mo", "Mo", "Mo", "Mo", "Mo", "Mo", "Mo", "Mo", "Mo", "Mo", "Mo", "Mo", "Mo", "Mo", "Mo", "Mo", "Mo", "Mo", "Mo", "Mo"], "cell": [[12.6044, 0.0, 0.0], [0.0, 12.6044, 0.0], [0.0, 0.0, 12.6044]], "positions": [[0.000457, 0.001355, 0.004553], [1.629693, 1.630591, 1.633788], [0.000457, 0.001355, 3.163206], [1.57723, 1.578128, 4.742479], [0.000457, 0.001355, 6.306753], [1.57723, 1.578128, 7.871026], [0.000457, 0.001355, 9.450299], [1.629693, 1.630591, 10.979717], [0.000457, 3.160009, 0.004553], [1.57723, 4.739282, 1.581325], [0.000457, 3.162069, 3.165266], [1.576606, 4.729372, 4.732569], [0.000457, 3.151901, 6.306753], [1.576606, 4.729372, 7.880936], [0.000457, 3.162069, 9.44824], [1.57723, 4.739282, 11.03218], [0.000457, 6.303555, 0.004553], [1.57723, 7.867829, 1.581325], [0.000457, 6.303555, 3.155098], [1.576606, 7.877739, 4.732569], [0.000457, 6.303555, 6.306753], [1.576606, 7.877739, 7.880936], [0.000457, 6.303555, 9.458408], [1.57723, 7.867829, 11.03218], [0.000457, 9.447102, 0.004553], [1.629693, 10.97652, 1.633788], [0.000457, 9.445042, 3.165266], [1.57723, 11.028983, 4.742479], [0.000457, 9.45521, 6.306753], [1.57723, 11.028983, 7.871026], [0.000457, 9.445042, 9.44824], [1.629693, 10.97652, 10.979717], [3.159111, 0.001355, 0.004553], [4.738384, 1.578128, 1.581325], [3.16117, 0.001355, 3.165266], [4.728474, 1.577504, 4.732569], [3.151002, 0.001355, 6.306753], [4.728474, 1.577504, 7.880936], [3.16117, 0.001355, 9.44824], [4.738384, 1.578128, 11.03218], [3.16117, 3.162069, 0.004553], [4.728474, 4.729372, 1.580702], [3.157837, 3.158735, 3.161932], [4.730188, 4.731086, 4.734283], [3.152061, 3.15296, 6.306753], [4.730188, 4.731086, 7.879222], [3.157837, 3.158735, 9.451573], [4.728474, 4.729372, 11.032804], [3.151002, 6.303555, 0.004553], [4.728474, 7.877739, 1.580702], [3.152061, 6.303555, 3.156157], [4.730188, 7.876025, 4.734283], [3.153644, 6.303555, 6.306753], [4.730188, 7.876025, 7.879222], [3.152061, 6.303555, 9.457349], [4.728474, 7.877739, 11.032804], [3.16117, 9.445042, 0.004553], [4.738384, 11.028983, 1.581325], [3.157837, 9.448376, 3.161932], [4.728474, 11.029606, 4.732569], [3.152061, 9.454151, 6.306753], [4.728474, 11.029606, 7.880936], [3.157837, 9.448376, 9.451573], [4.738384, 11.028983, 11.03218], [6.302657, 0.001355, 0.004553], [7.866931, 1.578128, 1.581325], [6.302657, 0.001355, 3.155098], [7.876841, 1.577504, 4.732569], [6.302657, 0.001355, 6.306753], [7.876841, 1.577504, 7.880936], [6.302657, 0.001355, 9.458408], [7.866931, 1.578128, 11.03218], [6.302657, 3.151901, 0.004553], [7.876841, 4.729372, 1.580702], [6.302657, 3.15296, 3.156157], [7.875127, 4.731086, 4.734283], [6.302657, 3.154542, 6.306753], [7.875127, 4.731086, 7.879222], [6.302657, 3.15296, 9.457349], [7.876841, 4.729372, 11.032804], [6.302657, 6.303555, 0.004553], [7.876841, 7.877739, 1.580702], [6.302657, 6.303555, 3.15774], [7.875127, 7.876025, 4.734283], [6.302657, 6.303555, 6.306753], [7.875127, 7.876025, 7.879222], [6.302657, 6.303555, 9.455766], [7.876841, 7.877739, 11.032804], [6.302657, 9.45521, 0.004553], [7.866931, 11.028983, 1.581325], [6.302657, 9.454151, 3.156157], [7.876841, 11.029606, 4.732569], [6.302657, 9.452569, 6.306753], [7.876841, 11.029606, 7.880936], [6.302657, 9.454151, 9.457349], [7.866931, 11.028983, 11.03218], [9.446204, 0.001355, 0.004553], [10.975622, 1.630591, 1.633788], [9.444144, 0.001355, 3.165266], [11.028085, 1.578128, 4.742479], [9.454312, 0.001355, 6.306753], [11.028085, 1.578128, 7.871026], [9.444144, 0.001355, 9.44824], [10.975622, 1.630591, 10.979717], [9.444144, 3.162069, 0.004553], [11.028085, 4.739282, 1.581325], [9.447478, 3.158735, 3.161932], [11.028708, 4.729372, 4.732569], [9.453253, 3.15296, 6.306753], [11.028708, 4.729372, 7.880936], [9.447478, 3.158735, 9.451573], [11.028085, 4.739282, 11.03218], [9.454312, 6.303555, 0.004553], [11.028085, 7.867829, 1.581325], [9.453253, 6.303555, 3.156157], [11.028708, 7.877739, 4.732569], [9.45167, 6.303555, 6.306753], [11.028708, 7.877739, 7.880936], [9.453253, 6.303555, 9.457349], [11.028085, 7.867829, 11.03218], [9.444144, 9.445042, 0.004553], [10.975622, 10.97652, 1.633788], [9.447478, 9.448376, 3.161932], [11.028085, 11.028983, 4.742479], [9.453253, 9.454151, 6.306753], [11.028085, 11.028983, 7.871026], [9.447478, 9.448376, 9.451573], [10.975622, 10.97652, 10.979717]]}, "relaxed_by_dft_angstrom": {"symbols": ["Pb", "Mo", "Mo", "Mo", "Mo", "Mo", "Mo", "Mo", "Mo", "Mo", "Mo", "Mo", "Mo", "Mo", "Mo", "Mo", "Mo", "Mo", "Mo", "Mo", "Mo", "Mo", "Mo", "Mo", "Mo", "Mo", "Mo", "Mo", "Mo", "Mo", "Mo", "Mo", "Mo", "Mo", "Mo", "Mo", "Mo", "Mo", "Mo", "Mo", "Mo", "Mo", "Mo", "Mo", "Mo", "Mo", "Mo", "Mo", "Mo", "Mo", "Mo", "Mo", "Mo", "Mo", "Mo", "Mo", "Mo", "Mo", "Mo", "Mo", "Mo", "Mo", "Mo", "Mo", "Mo", "Mo", "Mo", "Mo", "Mo", "Mo", "Mo", "Mo", "Mo", "Mo", "Mo", "Mo", "Mo", "Mo", "Mo", "Mo", "Mo", "Mo", "Mo", "Mo", "Mo", "Mo", "Mo", "Mo", "Mo", "Mo", "Mo", "Mo", "Mo", "Mo", "Mo", "Mo", "Mo", "Mo", "Mo", "Mo", "Mo", "Mo", "Mo", "Mo", "Mo", "Mo", "Mo", "Mo", "Mo", "Mo", "Mo", "Mo", "Mo", "Mo", "Mo", "Mo", "Mo", "Mo", "Mo", "Mo", "Mo", "Mo", "Mo", "Mo", "Mo", "Mo", "Mo", "Mo"], "cell": [[12.6044, 0.0, 0.0], [0.0, 12.6044, 0.0], [0.0, 0.0, 12.6044]], "positions": [[0.000457, 0.001355, 0.004553], [1.630548, 1.631446, 1.634643], [0.000457, 0.001355, 3.154097], [1.576324, 1.577222, 4.741677], [0.000457, 0.001355, 6.306753], [1.576324, 1.577222, 7.871829], [0.000457, 0.001355, 9.459409], [1.630548, 1.631446, 10.978862], [0.000457, 3.150899, 0.004553], [1.576324, 4.738479, 1.58042], [0.000457, 3.16755, 3.170747], [1.576865, 4.727621, 4.730819], [0.000457, 3.152346, 6.306753], [1.576865, 4.727621, 7.882687], [0.000457, 3.16755, 9.442758], [1.576324, 4.738479, 11.033086], [0.000457, 6.303555, 0.004553], [1.576324, 7.868631, 1.58042], [0.000457, 6.303555, 3.155543], [1.576865, 7.879489, 4.730819], [0.000457, 6.303555, 6.306753], [1.576865, 7.879489, 7.882687], [0.000457, 6.303555, 9.457962], [1.576324, 7.868631, 11.033086], [0.000457, 9.456212, 0.004553], [1.630548, 10.975665, 1.634643], [0.000457, 9.439561, 3.170747], [1.576324, 11.029888, 4.741677], [0.000457, 9.454765, 6.306753], [1.576324, 11.029888, 7.871829], [0.000457, 9.439561, 9.442758], [1.630548, 10.975665, 10.978862], [3.150001, 0.001355, 0.004553], [4.737581, 1.577222, 1.58042], [3.166652, 0.001355, 3.170747], [4.726723, 1.577763, 4.730819], [3.151448, 0.001355, 6.306753], [4.726723, 1.577763, 7.882687], [3.166652, 0.001355, 9.442758], [4.737581, 1.577222, 11.033086], [3.166652, 3.16755, 0.004553], [4.726723, 4.727621, 1.58096], [3.15634, 3.157238, 3.160435], [4.729854, 4.730753, 4.73395], [3.151225, 3.152123, 6.306753], [4.729854, 4.730753, 7.879556], [3.15634, 3.157238, 9.45307], [4.726723, 4.727621, 11.032545], [3.151448, 6.303555, 0.004553], [4.726723, 7.879489, 1.58096], [3.151225, 6.303555, 3.155321], [4.729854, 7.876358, 4.73395], [3.158187, 6.303555, 6.306753], [4.729854, 7.876358, 7.879556], [3.151225, 6.303555, 9.458185], [4.726723, 7.879489, 11.032545], [3.166652, 9.439561, 0.004553], [4.737581, 11.029888, 1.58042], [3.15634, 9.449873, 3.160435], [4.726723, 11.029348, 4.730819], [3.151225, 9.454987, 6.306753], [4.726723, 11.029348, 7.882687], [3.15634, 9.449873, 9.45307], [4.737581, 11.029888, 11.033086], [6.302657, 0.001355, 0.004553], [7.867733, 1.577222, 1.58042], [6.302657, 0.001355, 3.155543], [7.878591, 1.577763, 4.730819], [6.302657, 0.001355, 6.306753], [7.878591, 1.577763, 7.882687], [6.302657, 0.001355, 9.457962], [7.867733, 1.577222, 11.033086], [6.302657, 3.152346, 0.004553], [7.878591, 4.727621, 1.58096], [6.302657, 3.152123, 3.155321], [7.87546, 4.730753, 4.73395], [6.302657, 3.159085, 6.306753], [7.87546, 4.730753, 7.879556], [6.302657, 3.152123, 9.458185], [7.878591, 4.727621, 11.032545], [6.302657, 6.303555, 0.004553], [7.878591, 7.879489, 1.58096], [6.302657, 6.303555, 3.162283], [7.87546, 7.876358, 4.73395], [6.302657, 6.303555, 6.306753], [7.87546, 7.876358, 7.879556], [6.302657, 6.303555, 9.451223], [7.878591, 7.879489, 11.032545], [6.302657, 9.454765, 0.004553], [7.867733, 11.029888, 1.58042], [6.302657, 9.454987, 3.155321], [7.878591, 11.029348, 4.730819], [6.302657, 9.448025, 6.306753], [7.878591, 11.029348, 7.882687], [6.302657, 9.454987, 9.458185], [7.867733, 11.029888, 11.033086], [9.455313, 0.001355, 0.004553], [10.974767, 1.631446, 1.634643], [9.438663, 0.001355, 3.170747], [11.02899, 1.577222, 4.741677], [9.453867, 0.001355, 6.306753], [11.02899, 1.577222, 7.871829], [9.438663, 0.001355, 9.442758], [10.974767, 1.631446, 10.978862], [9.438663, 3.16755, 0.004553], [11.02899, 4.738479, 1.58042], [9.448975, 3.157238, 3.160435], [11.02845, 4.727621, 4.730819], [9.454089, 3.152123, 6.306753], [11.02845, 4.727621, 7.882687], [9.448975, 3.157238, 9.45307], [11.02899, 4.738479, 11.033086], [9.453867, 6.303555, 0.004553], [11.02899, 7.868631, 1.58042], [9.454089, 6.303555, 3.155321], [11.02845, 7.879489, 4.730819], [9.447127, 6.303555, 6.306753], [11.02845, 7.879489, 7.882687], [9.454089, 6.303555, 9.458185], [11.02899, 7.868631, 11.033086], [9.438663, 9.439561, 0.004553], [10.974767, 10.975665, 1.634643], [9.448975, 9.449873, 3.160435], [11.02899, 11.029888, 4.741677], [9.454089, 9.454987, 6.306753], [11.02899, 11.029888, 7.871829], [9.448975, 9.449873, 9.45307], [10.974767, 10.975665, 10.978862]]}}, {"cell": "clean Σ3(111) tilt boundary", "k_mesh": [5, 5, 2], "energy_eV": -476871.49597638065, "stress_GPa": [[2.1327, -0.0106, -0.0031], [-0.0106, 2.119, -0.0477], [-0.0031, -0.0477, 0.9486]], "total_site_moment_bohr_magnetons": 0.0, "start_made_by": "relaxation in the learned potential PET-OMat", "start_angstrom": {"symbols": ["Mo", "Mo", "Mo", "Mo", "Mo", "Mo", "Mo", "Mo", "Mo", "Mo", "Mo", "Mo", "Mo", "Mo", "Mo", "Mo", "Mo", "Mo", "Mo", "Mo", "Mo", "Mo", "Mo", "Mo", "Mo", "Mo", "Mo", "Mo", "Mo", "Mo", "Mo", "Mo", "Mo", "Mo", "Mo", "Mo", "Mo", "Mo", "Mo", "Mo", "Mo", "Mo", "Mo", "Mo", "Mo", "Mo", "Mo", "Mo", "Mo", "Mo", "Mo", "Mo", "Mo", "Mo", "Mo", "Mo", "Mo", "Mo", "Mo", "Mo", "Mo", "Mo", "Mo", "Mo", "Mo", "Mo", "Mo", "Mo", "Mo", "Mo", "Mo", "Mo", "Mo", "Mo", "Mo", "Mo", "Mo", "Mo", "Mo", "Mo", "Mo", "Mo", "Mo", "Mo", "Mo", "Mo", "Mo", "Mo", "Mo", "Mo", "Mo", "Mo", "Mo", "Mo", "Mo", "Mo"], "cell": [[8.912657, 0.0, 0.0], [4.456328, 7.718587, 0.0], [-1.931076, 0.771859, 22.430559]], "positions": [[-0.902626, 1.562331, 17.290466], [1.399694, 2.72393, 18.512611], [3.628939, 4.012371, 19.229863], [-0.82497, 1.433999, 20.139424], [1.400977, 2.724007, 21.103054], [3.631038, 4.007791, 21.969558], [1.105023, 0.664023, 0.485486], [3.335085, 1.947806, 1.35199], [5.561031, 3.237814, 2.315621], [1.107122, 0.659443, 3.225182], [3.336367, 1.947883, 3.942433], [5.638687, 3.109482, 5.164578], [1.254547, 2.976905, 16.066221], [5.712955, 8.122096, 15.34456], [3.481143, 1.694458, 14.435229], [1.254851, 2.977047, 13.47698], [5.709964, 8.125701, 12.613772], [3.482292, 1.692371, 11.679407], [1.25377, 2.979443, 10.775637], [1.254262, 0.405406, 9.841272], [3.48121, 1.694767, 8.978065], [1.254918, 2.977355, 8.019815], [1.25127, 0.409011, 7.110484], [3.481514, 1.694908, 6.388823], [1.325538, 5.421625, 17.290466], [3.627858, 6.583223, 18.512611], [5.857103, 7.871664, 19.229863], [1.403195, 5.293293, 20.139424], [3.629141, 6.5833, 21.103054], [5.859202, 7.867084, 21.969558], [3.333187, 4.523316, 0.485486], [5.563249, 5.8071, 1.35199], [7.789195, 7.097108, 2.315621], [3.335286, 4.518736, 3.225182], [5.564531, 5.807177, 3.942433], [7.866851, 6.968776, 5.164578], [3.482712, 6.836199, 16.066221], [3.484791, 4.262803, 15.34456], [5.709307, 5.553752, 14.435229], [3.483015, 6.83634, 13.47698], [3.4818, 4.266408, 12.613772], [5.710456, 5.551664, 11.679407], [3.481934, 6.838736, 10.775637], [3.482426, 4.264699, 9.841272], [5.709375, 5.55406, 8.978065], [3.483082, 6.836649, 8.019815], [3.479435, 4.268304, 7.110484], [5.709678, 5.554202, 6.388823], [3.553702, 1.562331, 17.290466], [5.856023, 2.72393, 18.512611], [8.085267, 4.012371, 19.229863], [3.631359, 1.433999, 20.139424], [5.857305, 2.724007, 21.103054], [8.087367, 4.007791, 21.969558], [5.561351, 0.664023, 0.485486], [7.791413, 1.947806, 1.35199], [10.017359, 3.237814, 2.315621], [5.56345, 0.659443, 3.225182], [7.792695, 1.947883, 3.942433], [10.095016, 3.109482, 5.164578], [5.710876, 2.976905, 16.066221], [10.169283, 8.122096, 15.34456], [7.937472, 1.694458, 14.435229], [5.711179, 2.977047, 13.47698], [10.166292, 8.125701, 12.613772], [7.93862, 1.692371, 11.679407], [5.710098, 2.979443, 10.775637], [5.71059, 0.405406, 9.841272], [7.937539, 1.694767, 8.978065], [5.711246, 2.977355, 8.019815], [5.707599, 0.409011, 7.110484], [7.937842, 1.694908, 6.388823], [5.781867, 5.421625, 17.290466], [8.084187, 6.583223, 18.512611], [10.313432, 7.871664, 19.229863], [5.859523, 5.293293, 20.139424], [8.085469, 6.5833, 21.103054], [10.315531, 7.867084, 21.969558], [7.789516, 4.523316, 0.485486], [10.019577, 5.8071, 1.35199], [12.245523, 7.097108, 2.315621], [7.791615, 4.518736, 3.225182], [10.020859, 5.807177, 3.942433], [12.32318, 6.968776, 5.164578], [7.93904, 6.836199, 16.066221], [7.941119, 4.262803, 15.34456], [10.165636, 5.553752, 14.435229], [7.939343, 6.83634, 13.47698], [7.938128, 4.266408, 12.613772], [10.166784, 5.551664, 11.679407], [7.938262, 6.838736, 10.775637], [7.938754, 4.264699, 9.841272], [10.165703, 5.55406, 8.978065], [7.93941, 6.836649, 8.019815], [7.935763, 4.268304, 7.110484], [10.166006, 5.554202, 6.388823]]}, "relaxed_by_dft_angstrom": {"symbols": ["Mo", "Mo", "Mo", "Mo", "Mo", "Mo", "Mo", "Mo", "Mo", "Mo", "Mo", "Mo", "Mo", "Mo", "Mo", "Mo", "Mo", "Mo", "Mo", "Mo", "Mo", "Mo", "Mo", "Mo", "Mo", "Mo", "Mo", "Mo", "Mo", "Mo", "Mo", "Mo", "Mo", "Mo", "Mo", "Mo", "Mo", "Mo", "Mo", "Mo", "Mo", "Mo", "Mo", "Mo", "Mo", "Mo", "Mo", "Mo", "Mo", "Mo", "Mo", "Mo", "Mo", "Mo", "Mo", "Mo", "Mo", "Mo", "Mo", "Mo", "Mo", "Mo", "Mo", "Mo", "Mo", "Mo", "Mo", "Mo", "Mo", "Mo", "Mo", "Mo", "Mo", "Mo", "Mo", "Mo", "Mo", "Mo", "Mo", "Mo", "Mo", "Mo", "Mo", "Mo", "Mo", "Mo", "Mo", "Mo", "Mo", "Mo", "Mo", "Mo", "Mo", "Mo", "Mo", "Mo"], "cell": [[8.912657, 0.0, 0.0], [4.456328, 7.718587, 0.0], [-1.931076, 0.771859, 22.430559]], "positions": [[-0.900266, 1.562659, 17.299248], [1.403379, 2.722577, 18.505559], [3.626514, 4.017454, 19.21225], [-0.82319, 1.432791, 20.157596], [1.39836, 2.728034, 21.085466], [3.630454, 4.008203, 21.99138], [1.105607, 0.66361, 0.463664], [3.337702, 1.943779, 1.369579], [5.559251, 3.239023, 2.297448], [1.109548, 0.654359, 3.242795], [3.332682, 1.949237, 3.949485], [5.636327, 3.109155, 5.155797], [1.253321, 2.978602, 16.075356], [5.714002, 8.118224, 15.353528], [3.479322, 1.69687, 14.428457], [1.25583, 2.973703, 13.498294], [5.709014, 8.126909, 12.601157], [3.481327, 1.693572, 11.690782], [1.254734, 2.978241, 10.764262], [1.255211, 0.404198, 9.853887], [3.480231, 1.69811, 8.95675], [1.256739, 2.974943, 8.026587], [1.250223, 0.412883, 7.101516], [3.48274, 1.693211, 6.379689], [1.327898, 5.421952, 17.299248], [3.631543, 6.58187, 18.505559], [5.854678, 7.876748, 19.21225], [1.404974, 5.292084, 20.157596], [3.626524, 6.587328, 21.085466], [5.858618, 7.867497, 21.99138], [3.333771, 4.522904, 0.463664], [5.565866, 5.803073, 1.369579], [7.787415, 7.098316, 2.297448], [3.337712, 4.513653, 3.242795], [5.560846, 5.80853, 3.949485], [7.864491, 6.968448, 5.155797], [3.481485, 6.837896, 16.075356], [3.485838, 4.258931, 15.353528], [5.707486, 5.556164, 14.428457], [3.483994, 6.832996, 13.498294], [3.48085, 4.267615, 12.601157], [5.709491, 5.552866, 11.690782], [3.482898, 6.837535, 10.764262], [3.483375, 4.263492, 9.853887], [5.708395, 5.557404, 8.95675], [3.484903, 6.834237, 8.026587], [3.478387, 4.272176, 7.101516], [5.710904, 5.552505, 6.379689], [3.556062, 1.562659, 17.299248], [5.859707, 2.722577, 18.505559], [8.082842, 4.017454, 19.21225], [3.633139, 1.432791, 20.157596], [5.854688, 2.728034, 21.085466], [8.086783, 4.008203, 21.99138], [5.561936, 0.66361, 0.463664], [7.79403, 1.943779, 1.369579], [10.01558, 3.239023, 2.297448], [5.565876, 0.654359, 3.242795], [7.789011, 1.949237, 3.949485], [10.092656, 3.109155, 5.155797], [5.70965, 2.978602, 16.075356], [10.17033, 8.118224, 15.353528], [7.935651, 1.69687, 14.428457], [5.712159, 2.973703, 13.498294], [10.165342, 8.126909, 12.601157], [7.937656, 1.693572, 11.690782], [5.711063, 2.978241, 10.764262], [5.71154, 0.404198, 9.853887], [7.936559, 1.69811, 8.95675], [5.713068, 2.974943, 8.026587], [5.706552, 0.412883, 7.101516], [7.939069, 1.693211, 6.379689], [5.784226, 5.421952, 17.299248], [8.087871, 6.58187, 18.505559], [10.311006, 7.876748, 19.21225], [5.861303, 5.292084, 20.157596], [8.082852, 6.587328, 21.085466], [10.314947, 7.867497, 21.99138], [7.7901, 4.522904, 0.463664], [10.022194, 5.803073, 1.369579], [12.243744, 7.098316, 2.297448], [7.79404, 4.513653, 3.242795], [10.017175, 5.80853, 3.949485], [12.32082, 6.968448, 5.155797], [7.937814, 6.837896, 16.075356], [7.942166, 4.258931, 15.353528], [10.163815, 5.556164, 14.428457], [7.940323, 6.832996, 13.498294], [7.937178, 4.267615, 12.601157], [10.16582, 5.552866, 11.690782], [7.939227, 6.837535, 10.764262], [7.939704, 4.263492, 9.853887], [10.164723, 5.557404, 8.95675], [7.941232, 6.834237, 8.026587], [7.934716, 4.272176, 7.101516], [10.167233, 5.552505, 6.379689]]}}, {"cell": "Σ3(111) tilt boundary with one Pb", "site": "in place of one Mo, 0.0 Å from site 3, 14 neighbours at 2.89–3.32 Å and the next at 4.45", "energy_from_the_grain_eV": -1.691, "k_mesh": [5, 5, 2], "energy_eV": -483824.27412413555, "stress_GPa": [[0.9682, 0.0028, 0.1412], [0.0028, 0.9499, -0.2646], [0.1412, -0.2646, -0.3771]], "total_site_moment_bohr_magnetons": 0.0, "start_made_by": "relaxation in the learned potential PET-OMat", "start_angstrom": {"symbols": ["Mo", "Mo", "Mo", "Mo", "Mo", "Mo", "Mo", "Mo", "Mo", "Mo", "Mo", "Mo", "Mo", "Mo", "Mo", "Mo", "Mo", "Mo", "Mo", "Mo", "Mo", "Mo", "Mo", "Mo", "Mo", "Mo", "Mo", "Mo", "Mo", "Mo", "Mo", "Mo", "Mo", "Mo", "Mo", "Mo", "Mo", "Mo", "Mo", "Mo", "Mo", "Mo", "Mo", "Mo", "Mo", "Mo", "Mo", "Mo", "Pb", "Mo", "Mo", "Mo", "Mo", "Mo", "Mo", "Mo", "Mo", "Mo", "Mo", "Mo", "Mo", "Mo", "Mo", "Mo", "Mo", "Mo", "Mo", "Mo", "Mo", "Mo", "Mo", "Mo", "Mo", "Mo", "Mo", "Mo", "Mo", "Mo", "Mo", "Mo", "Mo", "Mo", "Mo", "Mo", "Mo", "Mo", "Mo", "Mo", "Mo", "Mo", "Mo", "Mo", "Mo", "Mo", "Mo", "Mo"], "cell": [[8.912657, 0.0, 0.0], [4.456328, 7.718587, 0.0], [-1.931076, 0.771859, 22.430559]], "positions": [[-0.896152, 1.533263, 17.312374], [1.323818, 2.777619, 18.572504], [3.627688, 4.048984, 19.227468], [-0.820973, 1.435805, 20.206216], [1.388348, 2.755327, 21.116398], [3.634406, 4.028233, 22.011613], [1.108338, 0.677938, 0.486376], [3.340904, 1.962424, 1.389721], [5.562442, 3.253889, 2.313938], [1.112423, 0.671528, 3.260465], [3.334416, 1.96891, 3.961629], [5.637653, 3.11495, 5.162789], [1.223887, 3.000094, 16.079996], [5.699115, 8.103585, 15.332267], [3.479143, 1.687936, 14.363397], [1.246763, 2.969021, 13.487153], [5.707028, 8.118033, 12.586561], [3.48122, 1.683171, 11.685114], [1.253747, 2.96859, 10.757384], [1.256984, 0.396986, 9.848171], [3.478952, 1.690359, 8.94876], [1.255057, 2.967013, 8.023611], [1.248659, 0.405925, 7.099199], [3.48194, 1.686295, 6.384784], [1.3568, 5.442445, 17.303281], [3.628745, 6.60954, 18.513387], [5.845542, 7.887045, 19.24097], [1.420946, 5.318731, 20.197533], [3.630968, 6.602742, 21.097025], [5.861629, 7.88463, 22.015638], [3.340189, 4.544049, 0.485432], [5.568889, 5.821138, 1.386623], [7.793772, 7.118414, 2.314351], [3.341209, 4.532047, 3.259371], [5.564229, 5.827094, 3.960107], [7.864948, 6.971484, 5.162974], [3.485676, 6.820958, 16.078889], [3.483769, 4.268049, 15.323917], [5.691787, 5.553736, 14.388764], [3.480667, 6.826857, 13.495637], [3.47916, 4.25806, 12.58294], [5.70482, 5.545378, 11.678376], [3.481806, 6.828708, 10.756347], [3.482565, 4.251164, 9.847865], [5.706817, 5.549291, 8.952301], [3.483826, 6.825899, 8.02536], [3.477126, 4.265743, 7.098844], [5.709172, 5.546328, 6.383376], [3.565761, 1.571428, 17.300687], [5.928865, 2.755706, 18.536045], [8.071612, 4.056625, 19.225564], [3.637521, 1.452073, 20.232328], [5.866566, 2.754114, 21.111161], [8.08776, 4.029686, 22.013982], [5.564064, 0.683106, 0.479909], [7.795906, 1.962846, 1.387248], [10.018088, 3.257893, 2.31473], [5.569123, 0.67152, 3.269898], [7.793332, 1.968951, 3.96179], [10.093676, 3.113926, 5.162664], [5.757879, 3.023222, 16.051042], [10.179628, 8.101913, 15.348347], [7.935587, 1.671924, 14.409782], [5.722556, 2.969242, 13.481947], [10.166398, 8.116994, 12.591885], [7.93738, 1.67937, 11.680897], [5.710779, 2.968142, 10.756355], [5.708386, 0.396926, 9.848308], [7.935933, 1.689167, 8.953943], [5.712626, 2.967107, 8.024044], [5.706009, 0.405729, 7.099469], [7.937583, 1.685783, 6.38394], [5.756944, 5.446352, 17.291832], [8.104606, 6.560481, 18.512723], [10.328587, 7.886027, 19.252101], [5.851256, 5.319066, 20.186538], [8.085164, 6.596929, 21.106735], [10.317566, 7.885632, 22.020281], [7.789084, 4.544175, 0.48391], [10.024386, 5.821948, 1.386197], [12.243296, 7.11877, 2.315086], [7.79668, 4.531899, 3.257816], [10.020063, 5.825674, 3.961735], [12.322596, 6.97217, 5.163353], [7.921795, 6.739257, 16.022156], [7.954748, 4.229185, 15.348396], [10.175979, 5.553894, 14.400013], [7.940443, 6.809016, 13.477533], [7.938471, 4.254835, 12.588687], [10.169282, 5.545243, 11.679416], [7.938972, 6.828128, 10.754355], [7.93918, 4.254061, 9.847286], [10.16466, 5.548997, 8.953168], [7.940009, 6.825376, 8.024275], [7.933511, 4.264929, 7.099874], [10.166051, 5.546331, 6.384289]]}, "relaxed_by_dft_angstrom": {"symbols": ["Mo", "Mo", "Mo", "Mo", "Mo", "Mo", "Mo", "Mo", "Mo", "Mo", "Mo", "Mo", "Mo", "Mo", "Mo", "Mo", "Mo", "Mo", "Mo", "Mo", "Mo", "Mo", "Mo", "Mo", "Mo", "Mo", "Mo", "Mo", "Mo", "Mo", "Mo", "Mo", "Mo", "Mo", "Mo", "Mo", "Mo", "Mo", "Mo", "Mo", "Mo", "Mo", "Mo", "Mo", "Mo", "Mo", "Mo", "Mo", "Pb", "Mo", "Mo", "Mo", "Mo", "Mo", "Mo", "Mo", "Mo", "Mo", "Mo", "Mo", "Mo", "Mo", "Mo", "Mo", "Mo", "Mo", "Mo", "Mo", "Mo", "Mo", "Mo", "Mo", "Mo", "Mo", "Mo", "Mo", "Mo", "Mo", "Mo", "Mo", "Mo", "Mo", "Mo", "Mo", "Mo", "Mo", "Mo", "Mo", "Mo", "Mo", "Mo", "Mo", "Mo", "Mo", "Mo", "Mo"], "cell": [[8.912657, 0.0, 0.0], [4.456328, 7.718587, 0.0], [-1.931076, 0.771859, 22.430559]], "positions": [[-0.900864, 1.534264, 17.303768], [1.293496, 2.835394, 18.57355], [3.597685, 4.091639, 19.266009], [-0.854501, 1.490232, 20.199147], [1.357309, 2.802226, 21.135845], [3.60231, 4.073657, 22.015159], [1.077282, 0.725861, 0.502272], [3.312093, 2.00607, 1.395496], [5.532543, 3.299641, 2.325759], [1.084595, 0.710802, 3.275336], [3.307841, 2.011598, 3.969182], [5.635092, 3.119596, 5.164399], [1.238972, 2.952581, 16.056738], [5.727573, 8.060838, 15.306583], [3.507669, 1.642239, 14.375725], [1.267802, 2.933329, 13.465236], [5.737782, 8.076558, 12.584611], [3.507705, 1.643128, 11.665994], [1.279661, 2.929463, 10.750508], [1.282497, 0.358537, 9.838003], [3.502104, 1.654971, 8.944548], [1.278254, 2.930078, 8.012528], [1.267631, 0.372011, 7.086429], [3.504958, 1.652135, 6.37901], [1.358651, 5.447131, 17.302325], [3.598796, 6.654387, 18.525415], [5.815995, 7.935022, 19.273702], [1.383792, 5.36951, 20.195587], [3.603464, 6.648223, 21.11023], [5.832464, 7.936621, 22.016015], [3.309773, 4.593619, 0.502192], [5.540529, 5.866413, 1.3871], [7.764127, 7.165588, 2.327152], [3.313337, 4.571834, 3.273432], [5.540239, 5.865999, 3.968875], [7.862163, 6.976842, 5.163813], [3.511039, 6.782264, 16.067874], [3.512737, 4.227067, 15.300699], [5.725066, 5.507438, 14.394456], [3.50676, 6.78872, 13.484398], [3.507725, 4.213207, 12.583298], [5.731204, 5.504901, 11.666483], [3.507836, 6.789346, 10.756952], [3.507806, 4.212392, 9.837373], [5.730043, 5.514088, 8.946859], [3.507349, 6.789286, 8.016699], [3.497267, 4.234003, 7.087281], [5.731327, 5.512442, 6.378903], [3.555778, 1.571865, 17.299369], [5.890319, 2.820544, 18.549332], [8.047233, 4.091046, 19.261503], [3.60336, 1.501631, 20.21717], [5.841936, 2.802665, 21.131285], [8.057311, 4.077926, 22.022244], [5.534192, 0.731644, 0.502603], [7.769038, 2.005801, 1.394041], [9.990127, 3.303507, 2.32692], [5.541179, 0.711893, 3.281092], [7.766345, 2.013279, 3.968703], [10.091151, 3.119269, 5.164997], [5.795023, 2.966046, 16.035065], [10.204257, 8.063532, 15.318469], [7.964653, 1.633901, 14.403757], [5.753513, 2.932857, 13.461065], [10.190753, 8.076107, 12.58573], [7.964416, 1.638892, 11.666672], [5.735454, 2.92935, 10.748492], [5.733071, 0.358507, 9.838739], [7.959028, 1.653326, 8.947347], [5.736421, 2.930261, 8.013567], [5.726482, 0.37122, 7.087124], [7.959123, 1.650199, 6.377286], [5.752398, 5.44816, 17.302094], [8.061958, 6.597717, 18.535293], [10.297848, 7.931577, 19.284615], [5.823421, 5.367577, 20.189055], [8.055509, 6.635883, 21.129272], [10.28453, 7.936775, 22.017859], [7.758608, 4.592834, 0.501196], [9.997225, 5.866475, 1.393555], [12.215424, 7.164581, 2.329478], [7.770287, 4.571505, 3.270925], [9.992372, 5.868305, 3.970975], [12.321699, 6.976239, 5.163171], [7.96231, 6.699343, 16.018558], [7.974108, 4.199432, 15.322177], [10.201406, 5.505207, 14.399619], [7.967174, 6.766097, 13.458633], [7.964848, 4.214588, 12.578407], [10.19661, 5.504377, 11.666691], [7.964105, 6.789868, 10.747836], [7.964086, 4.215934, 9.837082], [10.188115, 5.513769, 8.948193], [7.96364, 6.788579, 8.014732], [7.953481, 4.231513, 7.089897], [10.188903, 5.512383, 6.38008]]}}, {"cell": "Σ3(111) tilt boundary with one Pb", "site": "in place of one Mo, 0.4 Å from site 2, 10 neighbours at 2.74–3.20 Å and the next at 3.42", "energy_from_the_grain_eV": -1.066, "k_mesh": [5, 5, 2], "energy_eV": -483823.65770700615, "stress_GPa": [[0.9417, 0.0008, 0.1847], [0.0008, 0.9178, -0.352], [0.1847, -0.352, -0.1171]], "total_site_moment_bohr_magnetons": 0.0, "start_made_by": "relaxation in the learned potential PET-OMat", "start_angstrom": {"symbols": ["Mo", "Mo", "Mo", "Mo", "Mo", "Mo", "Mo", "Mo", "Mo", "Mo", "Mo", "Mo", "Mo", "Mo", "Mo", "Mo", "Mo", "Mo", "Mo", "Mo", "Mo", "Mo", "Mo", "Mo", "Mo", "Mo", "Mo", "Mo", "Mo", "Mo", "Mo", "Mo", "Mo", "Mo", "Mo", "Mo", "Mo", "Mo", "Mo", "Mo", "Mo", "Mo", "Mo", "Mo", "Mo", "Mo", "Mo", "Mo", "Mo", "Mo", "Mo", "Mo", "Mo", "Mo", "Mo", "Mo", "Mo", "Mo", "Mo", "Mo", "Mo", "Mo", "Mo", "Mo", "Mo", "Mo", "Mo", "Mo", "Mo", "Mo", "Mo", "Mo", "Mo", "Mo", "Mo", "Mo", "Mo", "Mo", "Mo", "Mo", "Mo", "Pb", "Mo", "Mo", "Mo", "Mo", "Mo", "Mo", "Mo", "Mo", "Mo", "Mo", "Mo", "Mo", "Mo", "Mo"], "cell": [[8.912657, 0.0, 0.0], [4.456328, 7.718587, 0.0], [-1.931076, 0.771859, 22.430559]], "positions": [[-0.895934, 1.564144, 17.296655], [1.427944, 2.70467, 18.498971], [3.651854, 3.998909, 19.203701], [-0.800619, 1.409866, 20.146708], [1.425006, 2.706282, 21.075911], [3.652651, 3.980463, 21.984905], [1.131906, 0.636721, 0.433431], [3.366333, 1.919543, 1.365102], [5.556837, 3.193053, 2.271834], [1.143869, 0.627014, 3.209877], [3.365906, 1.91971, 3.967067], [5.593165, 3.074302, 5.181783], [1.234849, 2.999295, 16.078065], [5.696388, 8.138836, 15.360473], [3.45915, 1.720007, 14.434258], [1.236335, 2.996968, 13.504964], [5.687865, 8.151201, 12.610186], [3.459386, 1.719812, 11.700457], [1.233396, 3.004588, 10.776762], [1.227666, 0.430354, 9.865819], [3.456939, 1.727172, 8.967382], [1.237739, 3.002555, 8.054212], [1.215766, 0.440277, 7.120217], [3.452343, 1.735283, 6.398343], [1.330893, 5.420271, 17.297096], [3.664501, 6.558888, 18.498912], [5.879699, 7.858332, 19.203625], [1.431176, 5.275578, 20.147192], [3.650404, 6.566529, 21.069997], [5.887142, 7.850937, 21.984543], [3.362792, 4.500781, 0.435247], [5.605521, 5.771391, 1.343964], [7.81836, 7.110171, 2.27217], [3.370456, 4.486677, 3.214164], [5.461838, 5.858402, 3.962277], [7.87013, 7.041024, 5.181307], [3.461261, 6.860012, 16.079014], [3.468081, 4.280506, 15.360496], [5.687507, 5.579293, 14.436299], [3.463929, 6.856828, 13.504199], [3.460245, 4.293083, 12.610219], [5.68766, 5.579036, 11.702629], [3.459747, 6.865271, 10.775718], [3.460014, 4.297194, 9.866372], [5.682528, 5.587862, 8.974291], [3.457992, 6.866685, 8.023028], [3.453025, 4.31461, 7.11999], [5.698844, 5.574231, 6.404959], [3.558809, 1.56362, 17.296918], [5.884468, 2.713555, 18.497966], [8.108389, 3.998721, 19.204633], [3.663775, 1.409451, 20.145744], [5.8817, 2.703953, 21.067592], [8.120939, 3.980922, 21.986098], [5.59406, 0.636498, 0.431264], [7.822851, 1.930436, 1.34459], [10.082098, 3.191795, 2.273961], [5.593895, 0.628055, 3.203877], [7.817492, 1.761, 3.949564], [10.139627, 3.078966, 5.181499], [5.690583, 2.9982, 16.075948], [10.153271, 8.13922, 15.360001], [7.916352, 1.719655, 14.435051], [5.691504, 2.997107, 13.504141], [10.144644, 8.151526, 12.609446], [7.915827, 1.719869, 11.702525], [5.687008, 3.004373, 10.776017], [5.691791, 0.430584, 9.864714], [7.91262, 1.726567, 8.97149], [5.680729, 3.001738, 8.051], [5.692904, 0.439039, 7.116307], [7.916064, 1.758814, 6.405459], [5.7889, 5.420712, 17.294307], [8.103401, 6.558785, 18.497947], [10.336163, 7.858308, 19.185791], [5.888053, 5.270525, 20.173537], [8.111946, 6.56601, 21.068249], [10.343099, 7.843802, 21.984491], [7.819858, 4.499408, 0.429611], [10.040792, 5.771513, 1.345187], [12.275405, 7.069012, 2.222798], [7.832162, 4.476492, 3.660746], [10.181061, 5.863225, 3.958651], [12.316464, 6.984162, 5.132716], [7.921111, 6.860343, 16.076843], [7.924585, 4.280213, 15.360148], [10.144544, 5.578495, 14.435172], [7.920386, 6.857466, 13.504183], [7.915888, 4.292847, 12.612264], [10.14382, 5.57882, 11.702705], [7.916687, 6.866991, 10.775428], [7.915635, 4.293426, 9.873374], [10.141839, 5.58762, 8.972936], [7.915714, 6.875858, 8.047452], [7.907641, 4.307213, 7.161534], [10.120166, 5.567648, 6.404241]]}, "relaxed_by_dft_angstrom": {"symbols": ["Mo", "Mo", "Mo", "Mo", "Mo", "Mo", "Mo", "Mo", "Mo", "Mo", "Mo", "Mo", "Mo", "Mo", "Mo", "Mo", "Mo", "Mo", "Mo", "Mo", "Mo", "Mo", "Mo", "Mo", "Mo", "Mo", "Mo", "Mo", "Mo", "Mo", "Mo", "Mo", "Mo", "Mo", "Mo", "Mo", "Mo", "Mo", "Mo", "Mo", "Mo", "Mo", "Mo", "Mo", "Mo", "Mo", "Mo", "Mo", "Mo", "Mo", "Mo", "Mo", "Mo", "Mo", "Mo", "Mo", "Mo", "Mo", "Mo", "Mo", "Mo", "Mo", "Mo", "Mo", "Mo", "Mo", "Mo", "Mo", "Mo", "Mo", "Mo", "Mo", "Mo", "Mo", "Mo", "Mo", "Mo", "Mo", "Mo", "Mo", "Mo", "Pb", "Mo", "Mo", "Mo", "Mo", "Mo", "Mo", "Mo", "Mo", "Mo", "Mo", "Mo", "Mo", "Mo", "Mo"], "cell": [[8.912657, 0.0, 0.0], [4.456328, 7.718587, 0.0], [-1.931076, 0.771859, 22.430559]], "positions": [[-0.895411, 1.565242, 17.295333], [1.429353, 2.69298, 18.493148], [3.652608, 3.985463, 19.198378], [-0.800531, 1.397044, 20.134898], [1.430229, 2.694428, 21.073209], [3.654125, 3.965442, 21.96753], [1.136864, 0.62209, 0.435932], [3.370485, 1.905613, 1.340572], [5.560761, 3.174325, 2.274768], [1.154599, 0.618992, 3.177751], [3.374264, 1.905402, 3.978109], [5.599024, 3.087726, 5.179642], [1.233853, 3.007231, 16.076441], [5.694687, 8.144815, 15.365777], [3.455207, 1.728869, 14.433711], [1.234028, 3.005545, 13.509188], [5.682674, 8.160048, 12.615993], [3.455058, 1.729742, 11.703241], [1.230287, 3.015776, 10.785629], [1.217041, 0.440936, 9.868575], [3.451605, 1.737927, 8.978267], [1.232467, 3.017677, 8.061667], [1.214479, 0.452594, 7.126062], [3.449603, 1.743174, 6.416353], [1.329645, 5.422719, 17.292293], [3.67368, 6.54754, 18.495059], [5.885003, 7.852469, 19.202785], [1.435408, 5.268873, 20.133549], [3.653145, 6.554694, 21.065296], [5.892588, 7.841952, 21.964364], [3.368638, 4.488352, 0.437705], [5.613808, 5.757772, 1.335938], [7.825952, 7.099338, 2.272458], [3.373796, 4.465557, 3.179602], [5.469405, 5.83963, 3.963878], [7.867497, 7.019187, 5.18795], [3.452749, 6.868653, 16.080851], [3.46862, 4.28729, 15.365229], [5.684637, 5.587824, 14.445579], [3.461739, 6.864826, 13.503299], [3.456806, 4.303842, 12.615752], [5.686112, 5.588158, 11.70659], [3.454448, 6.876946, 10.784527], [3.454252, 4.315831, 9.869292], [5.674334, 5.600932, 8.98348], [3.452119, 6.881417, 7.999073], [3.450167, 4.320316, 7.125894], [5.710098, 5.583978, 6.410465], [3.557244, 1.565375, 17.291418], [5.888761, 2.712221, 18.497303], [8.115379, 3.986869, 19.201116], [3.671381, 1.396757, 20.132034], [5.886366, 2.690403, 21.06725], [8.129564, 3.966333, 21.970089], [5.601247, 0.621733, 0.434545], [7.82677, 1.92987, 1.346363], [10.090539, 3.174493, 2.279297], [5.592227, 0.619207, 3.17384], [7.827273, 1.738873, 3.961432], [10.13771, 3.086011, 5.181219], [5.686281, 2.997512, 16.07713], [10.152046, 8.146792, 15.356002], [7.914302, 1.72865, 14.439785], [5.688246, 3.006709, 13.507352], [10.141156, 8.161146, 12.614872], [7.912006, 1.732984, 11.707677], [5.679067, 3.015628, 10.785051], [5.690469, 0.441532, 9.867393], [7.909021, 1.73172, 8.985897], [5.674603, 3.018361, 8.059183], [5.686336, 0.451995, 7.125157], [7.907527, 1.794538, 6.418808], [5.789428, 5.419768, 17.303072], [8.097795, 6.544387, 18.494261], [10.339707, 7.847946, 19.175125], [5.891657, 5.258233, 20.16907], [8.118779, 6.554359, 21.066165], [10.34759, 7.831748, 21.982731], [7.824366, 4.485258, 0.434433], [10.037498, 5.756535, 1.341011], [12.283131, 7.053667, 2.238964], [7.835895, 4.463851, 3.636356], [10.194194, 5.844656, 3.964715], [12.315272, 6.985017, 5.092718], [7.924592, 6.871991, 16.076785], [7.921045, 4.287623, 15.364334], [10.141185, 5.585807, 14.438091], [7.916504, 6.865483, 13.507272], [7.91068, 4.302166, 12.619484], [10.136867, 5.58752, 11.706703], [7.911221, 6.881078, 10.785473], [7.910354, 4.305487, 9.868997], [10.142049, 5.599864, 8.98471], [7.909335, 6.888411, 8.059155], [7.904921, 4.315375, 7.194882], [10.095611, 5.578055, 6.415105]]}}, {"cell": "Σ3(111) tilt boundary with one Pb", "site": "in place of one Mo, 0.4 Å from site 2, 10 neighbours at 2.74–3.22 Å and the next at 3.43", "energy_from_the_grain_eV": -0.993, "k_mesh": [5, 5, 2], "energy_eV": -483823.58822219877, "stress_GPa": [[0.9695, 0.0085, 0.1717], [0.0085, 0.982, -0.3077], [0.1717, -0.3077, -0.0153]], "total_site_moment_bohr_magnetons": 0.0, "start_made_by": "relaxation in the learned potential PET-OMat", "start_angstrom": {"symbols": ["Mo", "Mo", "Mo", "Mo", "Mo", "Mo", "Mo", "Mo", "Mo", "Mo", "Mo", "Mo", "Mo", "Mo", "Mo", "Mo", "Mo", "Mo", "Mo", "Mo", "Mo", "Mo", "Mo", "Mo", "Mo", "Mo", "Mo", "Mo", "Mo", "Mo", "Mo", "Mo", "Mo", "Mo", "Mo", "Mo", "Mo", "Mo", "Mo", "Mo", "Mo", "Mo", "Mo", "Mo", "Mo", "Mo", "Mo", "Mo", "Mo", "Mo", "Mo", "Mo", "Mo", "Mo", "Mo", "Mo", "Mo", "Mo", "Mo", "Mo", "Mo", "Mo", "Mo", "Mo", "Mo", "Mo", "Mo", "Mo", "Mo", "Mo", "Pb", "Mo", "Mo", "Mo", "Mo", "Mo", "Mo", "Mo", "Mo", "Mo", "Mo", "Mo", "Mo", "Mo", "Mo", "Mo", "Mo", "Mo", "Mo", "Mo", "Mo", "Mo", "Mo", "Mo", "Mo", "Mo"], "cell": [[8.912657, 0.0, 0.0], [4.456328, 7.718587, 0.0], [-1.931076, 0.771859, 22.430559]], "positions": [[-0.897073, 1.562368, 17.308394], [1.411986, 2.69816, 18.50896], [3.636814, 3.993272, 19.210824], [-0.812314, 1.405181, 20.158738], [1.409713, 2.699705, 21.083905], [3.642732, 3.979585, 21.988361], [1.118758, 0.636033, 0.461963], [3.34986, 1.912433, 1.364805], [5.573112, 3.212532, 2.280106], [1.125309, 0.634196, 3.238391], [3.377824, 1.901646, 3.934636], [5.631822, 3.165263, 5.136222], [1.247216, 3.004969, 16.086715], [5.708741, 8.144843, 15.371581], [3.477866, 1.722908, 14.443131], [1.248391, 3.003485, 13.520899], [5.700805, 8.161096, 12.620487], [3.47064, 1.727451, 11.718521], [1.24478, 3.011887, 10.77822], [1.244514, 0.442242, 9.894452], [3.479996, 1.729123, 8.990706], [1.243005, 3.015272, 8.10978], [1.23824, 0.449212, 7.148334], [3.331084, 1.808387, 6.391346], [1.330067, 5.420648, 17.308834], [3.641187, 6.556728, 18.510085], [5.864478, 7.852248, 19.211188], [1.415815, 5.264692, 20.158698], [3.63783, 6.558993, 21.086126], [5.86941, 7.836784, 21.988849], [3.342981, 4.489203, 0.461114], [5.57889, 5.772227, 1.368509], [7.794233, 7.060561, 2.283687], [3.343086, 4.474061, 3.234764], [5.58159, 5.765564, 3.942363], [7.810109, 6.949799, 5.136375], [3.475928, 6.864464, 16.08882], [3.480838, 4.286482, 15.372016], [5.700455, 5.585194, 14.444305], [3.475018, 6.863536, 13.51387], [3.469914, 4.297513, 12.62021], [5.700848, 5.585301, 11.711303], [3.478548, 6.868373, 10.780382], [3.470494, 4.2984, 9.892669], [5.698646, 5.591509, 8.970649], [3.504698, 6.854269, 8.062819], [3.468738, 4.313375, 7.141458], [5.69733, 5.595448, 6.374739], [3.556595, 1.562628, 17.308781], [5.869663, 2.697296, 18.508789], [8.092786, 3.992934, 19.211991], [3.644036, 1.405266, 20.1561], [5.866062, 2.699502, 21.08422], [8.099417, 3.977216, 21.989469], [5.5754, 0.631131, 0.453278], [7.808418, 1.912371, 1.362487], [10.030351, 3.202657, 2.311133], [5.582534, 0.617495, 3.192215], [7.776907, 1.906845, 3.933353], [10.102953, 3.096353, 5.190607], [5.703301, 3.006783, 16.088452], [10.165113, 8.145672, 15.383255], [7.923464, 1.723059, 14.443672], [5.7047, 3.002345, 13.514121], [10.157586, 8.15806, 12.599779], [7.930544, 1.727652, 11.71776], [5.701445, 3.018808, 10.780709], [5.702094, 0.439044, 9.898368], [7.913711, 1.729126, 8.989597], [5.701884, 3.049639, 8.060497], [5.689653, 0.460992, 6.678495], [8.064025, 1.805765, 6.378351], [5.786157, 5.421495, 17.307986], [8.097541, 6.556458, 18.509027], [10.321775, 7.85208, 19.211122], [5.872466, 5.264289, 20.158345], [8.094214, 6.558836, 21.084111], [10.328956, 7.836463, 21.989455], [7.807246, 4.489217, 0.460392], [10.035333, 5.769068, 1.36108], [12.267142, 7.059161, 2.286851], [7.817929, 4.47484, 3.234127], [10.028753, 5.791352, 3.931864], [12.387038, 6.938131, 5.13767], [7.930511, 6.864277, 16.088364], [7.936785, 4.286317, 15.372132], [10.15683, 5.590999, 14.443942], [7.934228, 6.863381, 13.514102], [7.931822, 4.297355, 12.619881], [10.156742, 5.582762, 11.717223], [7.924408, 6.868336, 10.780788], [7.931847, 4.297929, 9.890834], [10.153032, 5.605657, 8.989659], [7.898788, 6.853657, 8.063067], [7.92262, 4.31174, 7.136521], [10.157463, 5.438131, 6.37355]]}, "relaxed_by_dft_angstrom": {"symbols": ["Mo", "Mo", "Mo", "Mo", "Mo", "Mo", "Mo", "Mo", "Mo", "Mo", "Mo", "Mo", "Mo", "Mo", "Mo", "Mo", "Mo", "Mo", "Mo", "Mo", "Mo", "Mo", "Mo", "Mo", "Mo", "Mo", "Mo", "Mo", "Mo", "Mo", "Mo", "Mo", "Mo", "Mo", "Mo", "Mo", "Mo", "Mo", "Mo", "Mo", "Mo", "Mo", "Mo", "Mo", "Mo", "Mo", "Mo", "Mo", "Mo", "Mo", "Mo", "Mo", "Mo", "Mo", "Mo", "Mo", "Mo", "Mo", "Mo", "Mo", "Mo", "Mo", "Mo", "Mo", "Mo", "Mo", "Mo", "Mo", "Mo", "Mo", "Pb", "Mo", "Mo", "Mo", "Mo", "Mo", "Mo", "Mo", "Mo", "Mo", "Mo", "Mo", "Mo", "Mo", "Mo", "Mo", "Mo", "Mo", "Mo", "Mo", "Mo", "Mo", "Mo", "Mo", "Mo", "Mo"], "cell": [[8.912657, 0.0, 0.0], [4.456328, 7.718587, 0.0], [-1.931076, 0.771859, 22.430559]], "positions": [[-0.893167, 1.563555, 17.307308], [1.415071, 2.685077, 18.500769], [3.645535, 3.982474, 19.196125], [-0.80436, 1.390938, 20.151803], [1.421226, 2.68503, 21.076054], [3.652359, 3.966784, 21.978833], [1.12761, 0.627807, 0.458304], [3.35095, 1.903631, 1.35011], [5.583616, 3.200454, 2.268287], [1.132558, 0.620334, 3.23325], [3.411449, 1.870094, 3.917421], [5.636305, 3.15966, 5.139146], [1.245584, 3.011018, 16.082642], [5.704008, 8.154666, 15.382046], [3.476397, 1.729831, 14.448082], [1.243112, 3.012389, 13.520566], [5.694226, 8.17394, 12.630151], [3.463958, 1.738946, 11.718978], [1.23833, 3.023351, 10.781161], [1.236346, 0.460727, 9.896758], [3.480818, 1.733741, 8.989158], [1.234444, 3.030891, 8.10028], [1.22967, 0.452425, 7.170795], [3.314053, 1.830501, 6.377471], [1.329661, 5.417211, 17.308411], [3.644265, 6.546038, 18.508768], [5.871896, 7.838462, 19.199149], [1.424374, 5.249605, 20.15061], [3.645624, 6.544986, 21.084718], [5.876994, 7.819156, 21.97902], [3.345458, 4.471121, 0.457732], [5.585261, 5.76025, 1.359404], [7.802782, 7.04329, 2.272303], [3.351963, 4.464242, 3.228889], [5.590903, 5.752179, 3.926298], [7.824818, 6.947735, 5.142345], [3.47611, 6.869053, 16.093614], [3.474713, 4.294385, 15.381931], [5.694993, 5.595011, 14.446915], [3.469, 6.873704, 13.52125], [3.46131, 4.306671, 12.629256], [5.69378, 5.597459, 11.715351], [3.474604, 6.87844, 10.797721], [3.459254, 4.309596, 9.895234], [5.689365, 5.604062, 8.998491], [3.497234, 6.868877, 8.069857], [3.467283, 4.328701, 7.166414], [5.688033, 5.611866, 6.368749], [3.555436, 1.561842, 17.307624], [5.878805, 2.680343, 18.501561], [8.099784, 3.980598, 19.211084], [3.6505, 1.392727, 20.147289], [5.869892, 2.684862, 21.07954], [8.107246, 3.962901, 21.976699], [5.583553, 0.616062, 0.458894], [7.821828, 1.902494, 1.350607], [10.040338, 3.187549, 2.336397], [5.589873, 0.607357, 3.152092], [7.770265, 1.877225, 3.922182], [10.102529, 3.096415, 5.238359], [5.698396, 3.018896, 16.089133], [10.162221, 8.153873, 15.407134], [7.915102, 1.729944, 14.449278], [5.699478, 3.011415, 13.51893], [10.149992, 8.169902, 12.601205], [7.924896, 1.739729, 11.719535], [5.693509, 3.035807, 10.792849], [5.693509, 0.452439, 9.897871], [7.901785, 1.735304, 8.994], [5.691838, 3.068497, 8.059536], [5.679625, 0.476781, 6.682926], [8.058017, 1.825513, 6.373861], [5.787825, 5.421003, 17.301057], [8.107533, 6.5421, 18.503221], [10.328806, 7.840278, 19.206183], [5.879167, 5.249982, 20.145176], [8.10187, 6.549591, 21.079615], [10.338639, 7.820283, 21.97836], [7.822114, 4.471178, 0.457437], [10.043981, 5.751017, 1.352113], [12.277554, 7.043348, 2.274183], [7.823285, 4.466328, 3.222808], [10.041708, 5.796097, 3.927316], [12.365544, 6.945495, 5.137004], [7.922209, 6.869744, 16.089636], [7.934713, 4.293387, 15.383178], [10.152064, 5.605228, 14.449452], [7.929311, 6.873205, 13.52012], [7.927965, 4.306309, 12.628128], [10.150007, 5.592993, 11.720208], [7.912056, 6.878338, 10.794687], [7.925711, 4.309698, 9.892798], [10.146344, 5.62032, 8.997992], [7.886651, 6.868983, 8.065472], [7.907269, 4.327397, 7.161738], [10.146699, 5.456049, 6.376485]]}}, {"cell": "clean Σ5(310) tilt boundary", "k_mesh": [4, 3, 2], "energy_eV": -536478.7036538422, "stress_GPa": [[3.341, 0.0, -0.0], [0.0, 1.9473, -0.0], [-0.0, -0.0, 0.4191]], "total_site_moment_bohr_magnetons": 0.0, "start_made_by": "relaxation in the learned potential PET-OMat", "start_angstrom": {"symbols": ["Mo", "Mo", "Mo", "Mo", "Mo", "Mo", "Mo", "Mo", "Mo", "Mo", "Mo", "Mo", "Mo", "Mo", "Mo", "Mo", "Mo", "Mo", "Mo", "Mo", "Mo", "Mo", "Mo", "Mo", "Mo", "Mo", "Mo", "Mo", "Mo", "Mo", "Mo", "Mo", "Mo", "Mo", "Mo", "Mo", "Mo", "Mo", "Mo", "Mo", "Mo", "Mo", "Mo", "Mo", "Mo", "Mo", "Mo", "Mo", "Mo", "Mo", "Mo", "Mo", "Mo", "Mo", "Mo", "Mo", "Mo", "Mo", "Mo", "Mo", "Mo", "Mo", "Mo", "Mo", "Mo", "Mo", "Mo", "Mo", "Mo", "Mo", "Mo", "Mo", "Mo", "Mo", "Mo", "Mo", "Mo", "Mo", "Mo", "Mo", "Mo", "Mo", "Mo", "Mo", "Mo", "Mo", "Mo", "Mo", "Mo", "Mo", "Mo", "Mo", "Mo", "Mo", "Mo", "Mo", "Mo", "Mo", "Mo", "Mo", "Mo", "Mo", "Mo", "Mo", "Mo", "Mo", "Mo", "Mo"], "cell": [[9.4533, 0.0, 0.0], [0.0, 9.964653, 0.0], [0.0, 0.0, 18.447028]], "positions": [[1.595761, 3.231498, 14.533209], [3.253524, 1.236072, 15.439747], [3.229547, 4.246029, 16.446156], [1.664673, 2.236497, 17.459469], [0.089123, 0.262707, 18.42249], [3.229547, 3.235501, 0.988775], [1.677974, 1.263132, 1.995184], [1.595761, 4.250032, 2.901722], [3.5426, 2.213315, 4.105708], [1.96705, 0.285889, 13.329222], [2.338338, 3.231498, 12.125236], [0.680576, 1.236072, 11.218698], [3.855652, 4.246029, 10.212289], [2.269427, 2.236497, 9.198976], [0.693877, 0.262707, 8.235955], [3.855652, 3.235501, 7.222642], [2.256126, 1.263132, 6.216233], [2.338338, 4.250032, 5.309695], [3.171311, 8.213825, 14.533209], [4.829074, 6.218399, 15.439747], [4.805097, 9.228356, 16.446156], [3.240223, 7.218823, 17.459469], [1.664673, 5.245033, 18.42249], [4.805097, 8.217828, 0.988775], [3.253524, 6.245458, 1.995184], [3.171311, 9.232358, 2.901722], [5.11815, 7.195641, 4.105708], [3.5426, 5.268216, 13.329222], [3.913888, 8.213825, 12.125236], [2.256126, 6.218399, 11.218698], [5.431202, 9.228356, 10.212289], [3.844977, 7.218823, 9.198976], [2.269427, 5.245033, 8.235955], [5.431202, 8.217828, 7.222642], [3.831676, 6.245458, 6.216233], [3.913888, 9.232358, 5.309695], [4.746861, 3.231498, 14.533209], [6.404624, 1.236072, 15.439747], [6.380647, 4.246029, 16.446156], [4.815773, 2.236497, 17.459469], [3.240223, 0.262707, 18.42249], [6.380647, 3.235501, 0.988775], [4.829074, 1.263132, 1.995184], [4.746861, 4.250032, 2.901722], [6.6937, 2.213315, 4.105708], [5.11815, 0.285889, 13.329222], [5.489438, 3.231498, 12.125236], [3.831676, 1.236072, 11.218698], [7.006752, 4.246029, 10.212289], [5.420527, 2.236497, 9.198976], [3.844977, 0.262707, 8.235955], [7.006752, 3.235501, 7.222642], [5.407226, 1.263132, 6.216233], [5.489438, 4.250032, 5.309695], [6.322411, 8.213825, 14.533209], [7.980174, 6.218399, 15.439747], [7.956197, 9.228356, 16.446156], [6.391323, 7.218823, 17.459469], [4.815773, 5.245033, 18.42249], [7.956197, 8.217828, 0.988775], [6.404624, 6.245458, 1.995184], [6.322411, 9.232358, 2.901722], [8.26925, 7.195641, 4.105708], [6.6937, 5.268216, 13.329222], [7.064988, 8.213825, 12.125236], [5.407226, 6.218399, 11.218698], [8.582302, 9.228356, 10.212289], [6.996077, 7.218823, 9.198976], [5.420527, 5.245033, 8.235955], [8.582302, 8.217828, 7.222642], [6.982776, 6.245458, 6.216233], [7.064988, 9.232358, 5.309695], [7.897961, 3.231498, 14.533209], [0.102424, 1.236072, 15.439747], [0.078447, 4.246029, 16.446156], [7.966873, 2.236497, 17.459469], [6.391323, 0.262707, 18.42249], [0.078447, 3.235501, 0.988775], [7.980174, 1.263132, 1.995184], [7.897961, 4.250032, 2.901722], [0.3915, 2.213315, 4.105708], [8.26925, 0.285889, 13.329222], [8.640538, 3.231498, 12.125236], [6.982776, 1.236072, 11.218698], [0.704552, 4.246029, 10.212289], [8.571627, 2.236497, 9.198976], [6.996077, 0.262707, 8.235955], [0.704552, 3.235501, 7.222642], [8.558326, 1.263132, 6.216233], [8.640538, 4.250032, 5.309695], [0.020211, 8.213825, 14.533209], [1.677974, 6.218399, 15.439747], [1.653997, 9.228356, 16.446156], [0.089123, 7.218823, 17.459469], [7.966873, 5.245033, 18.42249], [1.653997, 8.217828, 0.988775], [0.102424, 6.245458, 1.995184], [0.020211, 9.232358, 2.901722], [1.96705, 7.195641, 4.105708], [0.3915, 5.268216, 13.329222], [0.762788, 8.213825, 12.125236], [8.558326, 6.218399, 11.218698], [2.280102, 9.228356, 10.212289], [0.693877, 7.218823, 9.198976], [8.571627, 5.245033, 8.235955], [2.280102, 8.217828, 7.222642], [0.680576, 6.245458, 6.216233], [0.762788, 9.232358, 5.309695]]}, "relaxed_by_dft_angstrom": {"symbols": ["Mo", "Mo", "Mo", "Mo", "Mo", "Mo", "Mo", "Mo", "Mo", "Mo", "Mo", "Mo", "Mo", "Mo", "Mo", "Mo", "Mo", "Mo", "Mo", "Mo", "Mo", "Mo", "Mo", "Mo", "Mo", "Mo", "Mo", "Mo", "Mo", "Mo", "Mo", "Mo", "Mo", "Mo", "Mo", "Mo", "Mo", "Mo", "Mo", "Mo", "Mo", "Mo", "Mo", "Mo", "Mo", "Mo", "Mo", "Mo", "Mo", "Mo", "Mo", "Mo", "Mo", "Mo", "Mo", "Mo", "Mo", "Mo", "Mo", "Mo", "Mo", "Mo", "Mo", "Mo", "Mo", "Mo", "Mo", "Mo", "Mo", "Mo", "Mo", "Mo", "Mo", "Mo", "Mo", "Mo", "Mo", "Mo", "Mo", "Mo", "Mo", "Mo", "Mo", "Mo", "Mo", "Mo", "Mo", "Mo", "Mo", "Mo", "Mo", "Mo", "Mo", "Mo", "Mo", "Mo", "Mo", "Mo", "Mo", "Mo", "Mo", "Mo", "Mo", "Mo", "Mo", "Mo", "Mo", "Mo"], "cell": [[9.4533, 0.0, 0.0], [0.0, 9.964653, 0.0], [0.0, 0.0, 18.447028]], "positions": [[1.545399, 3.231397, 14.525687], [3.215386, 1.236383, 15.444027], [3.210681, 4.246553, 16.451432], [1.638104, 2.239576, 17.453276], [0.062554, 0.259628, 18.428683], [3.210681, 3.234977, 0.983498], [1.639836, 1.262821, 1.990903], [1.545399, 4.250133, 2.909244], [3.5426, 2.216938, 4.105708], [1.96705, 0.282266, 13.329222], [2.388701, 3.231397, 12.132758], [0.718713, 1.236383, 11.214417], [3.874518, 4.246553, 10.207012], [2.295996, 2.239576, 9.205169], [0.720446, 0.259628, 8.229762], [3.874518, 3.234977, 7.227918], [2.294263, 1.262821, 6.220513], [2.388701, 4.250133, 5.302173], [3.120949, 8.213724, 14.525687], [4.790936, 6.218709, 15.444027], [4.786231, 9.22888, 16.451432], [3.213654, 7.221902, 17.453276], [1.638104, 5.241955, 18.428683], [4.786231, 8.217304, 0.983498], [3.215386, 6.245147, 1.990903], [3.120949, 9.23246, 2.909244], [5.11815, 7.199264, 4.105708], [3.5426, 5.264593, 13.329222], [3.964251, 8.213724, 12.132758], [2.294263, 6.218709, 11.214417], [5.450068, 9.22888, 10.207012], [3.871546, 7.221902, 9.205169], [2.295996, 5.241955, 8.229762], [5.450068, 8.217304, 7.227918], [3.869813, 6.245147, 6.220513], [3.964251, 9.23246, 5.302173], [4.696499, 3.231397, 14.525687], [6.366486, 1.236383, 15.444027], [6.361781, 4.246553, 16.451432], [4.789204, 2.239576, 17.453276], [3.213654, 0.259628, 18.428683], [6.361781, 3.234977, 0.983498], [4.790936, 1.262821, 1.990903], [4.696499, 4.250133, 2.909244], [6.6937, 2.216938, 4.105708], [5.11815, 0.282266, 13.329222], [5.539801, 3.231397, 12.132758], [3.869813, 1.236383, 11.214417], [7.025618, 4.246553, 10.207012], [5.447096, 2.239576, 9.205169], [3.871546, 0.259628, 8.229762], [7.025618, 3.234977, 7.227918], [5.445363, 1.262821, 6.220513], [5.539801, 4.250133, 5.302173], [6.272049, 8.213724, 14.525687], [7.942036, 6.218709, 15.444027], [7.937331, 9.22888, 16.451432], [6.364754, 7.221902, 17.453276], [4.789204, 5.241955, 18.428683], [7.937331, 8.217304, 0.983498], [6.366486, 6.245147, 1.990903], [6.272049, 9.23246, 2.909244], [8.26925, 7.199264, 4.105708], [6.6937, 5.264593, 13.329222], [7.115351, 8.213724, 12.132758], [5.445363, 6.218709, 11.214417], [8.601168, 9.22888, 10.207012], [7.022646, 7.221902, 9.205169], [5.447096, 5.241955, 8.229762], [8.601168, 8.217304, 7.227918], [7.020913, 6.245147, 6.220513], [7.115351, 9.23246, 5.302173], [7.847599, 3.231397, 14.525687], [0.064286, 1.236383, 15.444027], [0.059581, 4.246553, 16.451432], [7.940304, 2.239576, 17.453276], [6.364754, 0.259628, 18.428683], [0.059581, 3.234977, 0.983498], [7.942036, 1.262821, 1.990903], [7.847599, 4.250133, 2.909244], [0.3915, 2.216938, 4.105708], [8.26925, 0.282266, 13.329222], [8.690901, 3.231397, 12.132758], [7.020913, 1.236383, 11.214417], [0.723418, 4.246553, 10.207012], [8.598196, 2.239576, 9.205169], [7.022646, 0.259628, 8.229762], [0.723418, 3.234977, 7.227918], [8.596463, 1.262821, 6.220513], [8.690901, 4.250133, 5.302173], [-0.030151, 8.213724, 14.525687], [1.639836, 6.218709, 15.444027], [1.635131, 9.22888, 16.451432], [0.062554, 7.221902, 17.453276], [7.940304, 5.241955, 18.428683], [1.635131, 8.217304, 0.983498], [0.064286, 6.245147, 1.990903], [-0.030151, 9.23246, 2.909244], [1.96705, 7.199264, 4.105708], [0.3915, 5.264593, 13.329222], [0.813151, 8.213724, 12.132758], [8.596463, 6.218709, 11.214417], [2.298968, 9.22888, 10.207012], [0.720446, 7.221902, 9.205169], [8.598196, 5.241955, 8.229762], [2.298968, 8.217304, 7.227918], [0.718713, 6.245147, 6.220513], [0.813151, 9.23246, 5.302173]]}}, {"cell": "Σ5(310) tilt boundary with one Pb", "site": "in place of one Mo, 0.2 Å from site 1, 14 neighbours at 2.72–3.40 Å and the next at 4.09", "energy_from_the_grain_eV": -1.136, "k_mesh": [4, 3, 2], "energy_eV": -543430.9207334908, "stress_GPa": [[2.5636, -0.0, 0.1432], [-0.0, 1.2301, -0.0], [0.1432, -0.0, -1.0463]], "total_site_moment_bohr_magnetons": 0.0, "start_made_by": "relaxation in the learned potential PET-OMat", "start_angstrom": {"symbols": ["Mo", "Mo", "Mo", "Mo", "Mo", "Mo", "Mo", "Mo", "Mo", "Mo", "Mo", "Mo", "Mo", "Mo", "Mo", "Mo", "Mo", "Mo", "Mo", "Mo", "Mo", "Mo", "Mo", "Mo", "Mo", "Mo", "Mo", "Mo", "Mo", "Mo", "Mo", "Mo", "Mo", "Mo", "Mo", "Mo", "Mo", "Mo", "Mo", "Mo", "Mo", "Mo", "Mo", "Mo", "Pb", "Mo", "Mo", "Mo", "Mo", "Mo", "Mo", "Mo", "Mo", "Mo", "Mo", "Mo", "Mo", "Mo", "Mo", "Mo", "Mo", "Mo", "Mo", "Mo", "Mo", "Mo", "Mo", "Mo", "Mo", "Mo", "Mo", "Mo", "Mo", "Mo", "Mo", "Mo", "Mo", "Mo", "Mo", "Mo", "Mo", "Mo", "Mo", "Mo", "Mo", "Mo", "Mo", "Mo", "Mo", "Mo", "Mo", "Mo", "Mo", "Mo", "Mo", "Mo", "Mo", "Mo", "Mo", "Mo", "Mo", "Mo", "Mo", "Mo", "Mo", "Mo", "Mo", "Mo"], "cell": [[9.4533, 0.0, 0.0], [0.0, 9.964653, 0.0], [0.0, 0.0, 18.447028]], "positions": [[1.549981, 3.237601, 14.527839], [3.219601, 1.240053, 15.443789], [3.214391, 4.254563, 16.447902], [1.645313, 2.245535, 17.44976], [0.084004, 0.255576, 18.405659], [3.211919, 3.242404, 0.973624], [1.639484, 1.26852, 1.9913], [1.554713, 4.250781, 2.911711], [3.518282, 2.226431, 4.099611], [1.968191, 0.287545, 13.334998], [2.386403, 3.237601, 12.142157], [0.716781, 1.240053, 11.226205], [3.8722, 4.254156, 10.221982], [2.291071, 2.245535, 9.220236], [0.717796, 0.260107, 8.241535], [3.864836, 3.245953, 7.253441], [2.296898, 1.26852, 6.231667], [2.381671, 4.250781, 5.311256], [3.125535, 8.218118, 14.532547], [4.794906, 6.224224, 15.442143], [4.79039, 9.231562, 16.449917], [3.219036, 7.224679, 17.456307], [1.645814, 5.248412, 18.430174], [4.794233, 8.208996, 0.982269], [3.227199, 6.237887, 2.000693], [3.125315, 9.230837, 2.917925], [5.115246, 7.201307, 4.11052], [3.542145, 5.273204, 13.333774], [3.958703, 8.217025, 12.138931], [2.290408, 6.222859, 11.224603], [5.447431, 9.23163, 10.223249], [3.865637, 7.225293, 9.216006], [2.290569, 5.248412, 8.239821], [5.445201, 8.208765, 7.247023], [3.860151, 6.254142, 6.231151], [3.963557, 9.236525, 5.319286], [4.696163, 3.238023, 14.524595], [6.371796, 1.242413, 15.432638], [6.365782, 4.252547, 16.447856], [4.792844, 2.248245, 17.427607], [3.218588, 0.260107, 18.428461], [6.355684, 3.253101, 0.943424], [4.754432, 1.250159, 1.915607], [4.688711, 4.26626, 2.904155], [6.694841, 2.052478, 4.111484], [5.117512, 0.282729, 13.333581], [5.538877, 3.239535, 12.148982], [3.864962, 1.241388, 11.232327], [7.0239, 4.252547, 10.222138], [5.441744, 2.250991, 9.252003], [3.85238, 0.255576, 8.264337], [7.033998, 3.253101, 7.279542], [5.413137, 1.24998, 6.375489], [5.499326, 4.295772, 5.356837], [6.275868, 8.215982, 14.527635], [7.948963, 6.225196, 15.440958], [7.94225, 9.23163, 16.446745], [6.371431, 7.223147, 17.449311], [4.793433, 5.249305, 18.418389], [7.94448, 8.208765, 0.975943], [6.376371, 6.244721, 1.987928], [6.278179, 9.200783, 2.888885], [8.274436, 7.201307, 4.112447], [6.694841, 5.274095, 13.334998], [7.113815, 8.215982, 12.14236], [5.44072, 6.225196, 11.229037], [8.599292, 9.231562, 10.220077], [7.018252, 7.223147, 9.220684], [5.440291, 5.247728, 8.255627], [8.595448, 8.208996, 7.240697], [7.013311, 6.244721, 6.235038], [7.111505, 9.200783, 5.334082], [7.850807, 3.239535, 14.521014], [0.071421, 1.241388, 15.437667], [0.064182, 4.254156, 16.448012], [7.94794, 2.250991, 17.417993], [6.371154, 0.260641, 18.400837], [0.071545, 3.245953, 0.969525], [7.976545, 1.24998, 1.847477], [7.890358, 4.295772, 2.86613], [0.4181, 2.226431, 4.123356], [8.27217, 0.282729, 13.336414], [8.69352, 3.238023, 12.1454], [7.017887, 1.242413, 11.237356], [0.72199, 4.254563, 10.222093], [8.59684, 2.248245, 9.242388], [7.018529, 0.260641, 8.269158], [0.724463, 3.242404, 7.249342], [8.63525, 1.250159, 6.307359], [8.700973, 4.26626, 5.318812], [-0.022319, 8.217025, 14.531064], [1.645975, 6.222859, 15.445391], [1.641475, 9.229464, 16.439846], [0.070747, 7.225293, 17.453989], [7.949392, 5.247728, 18.414368], [1.643134, 8.230988, 0.982715], [0.076232, 6.254142, 1.991816], [-0.027174, 9.236525, 2.903681], [1.968191, 7.202212, 4.111484], [0.394237, 5.273204, 13.336222], [0.810848, 8.218118, 12.137448], [8.594777, 6.224224, 11.227851], [2.294907, 9.229464, 10.230148], [0.717348, 7.224679, 9.213688], [8.59625, 5.249305, 8.251606], [2.293247, 8.230988, 7.240251], [0.709184, 6.237887, 6.222274], [0.811069, 9.230837, 5.305042]]}, "relaxed_by_dft_angstrom": {"symbols": ["Mo", "Mo", "Mo", "Mo", "Mo", "Mo", "Mo", "Mo", "Mo", "Mo", "Mo", "Mo", "Mo", "Mo", "Mo", "Mo", "Mo", "Mo", "Mo", "Mo", "Mo", "Mo", "Mo", "Mo", "Mo", "Mo", "Mo", "Mo", "Mo", "Mo", "Mo", "Mo", "Mo", "Mo", "Mo", "Mo", "Mo", "Mo", "Mo", "Mo", "Mo", "Mo", "Mo", "Mo", "Pb", "Mo", "Mo", "Mo", "Mo", "Mo", "Mo", "Mo", "Mo", "Mo", "Mo", "Mo", "Mo", "Mo", "Mo", "Mo", "Mo", "Mo", "Mo", "Mo", "Mo", "Mo", "Mo", "Mo", "Mo", "Mo", "Mo", "Mo", "Mo", "Mo", "Mo", "Mo", "Mo", "Mo", "Mo", "Mo", "Mo", "Mo", "Mo", "Mo", "Mo", "Mo", "Mo", "Mo", "Mo", "Mo", "Mo", "Mo", "Mo", "Mo", "Mo", "Mo", "Mo", "Mo", "Mo", "Mo", "Mo", "Mo", "Mo", "Mo", "Mo", "Mo", "Mo", "Mo"], "cell": [[9.4533, 0.0, 0.0], [0.0, 9.964653, 0.0], [0.0, 0.0, 18.447028]], "positions": [[1.548299, 3.238335, 14.523498], [3.223022, 1.236872, 15.443591], [3.212493, 4.252265, 16.44576], [1.64491, 2.243135, 17.444235], [0.084638, 0.25448, 18.398682], [3.207648, 3.246225, 0.97053], [1.654083, 1.272581, 1.996059], [1.554083, 4.251893, 2.9086], [3.515297, 2.232067, 4.099733], [1.968191, 0.288587, 13.334997], [2.388084, 3.238335, 12.146497], [0.713361, 1.236872, 11.226404], [3.872022, 4.250899, 10.223647], [2.291473, 2.243135, 9.22576], [0.71682, 0.260782, 8.244423], [3.868783, 3.235783, 7.250625], [2.2823, 1.272581, 6.226908], [2.3823, 4.251893, 5.314367], [3.120627, 8.216865, 14.530433], [4.798349, 6.220778, 15.44478], [4.78924, 9.229178, 16.447882], [3.21846, 7.224769, 17.456386], [1.642811, 5.245473, 18.42944], [4.795043, 8.212323, 0.98553], [3.234193, 6.238728, 1.996389], [3.138989, 9.233443, 2.921735], [5.104761, 7.207737, 4.101826], [3.544485, 5.276228, 13.334264], [3.964423, 8.218378, 12.144122], [2.289196, 6.219937, 11.225632], [5.450571, 9.230173, 10.227314], [3.868026, 7.221466, 9.220136], [2.293572, 5.245473, 8.240554], [5.445241, 8.211841, 7.244787], [3.858798, 6.249851, 6.23851], [3.949285, 9.240648, 5.327314], [4.695916, 3.240982, 14.522105], [6.373998, 1.241882, 15.431161], [6.365796, 4.250876, 16.449132], [4.793048, 2.246667, 17.427669], [3.219563, 0.260782, 18.425572], [6.351658, 3.249449, 0.954314], [4.771148, 1.263573, 1.918263], [4.691263, 4.265541, 2.904581], [6.694841, 2.048609, 4.111483], [5.117738, 0.287243, 13.33332], [5.540266, 3.242854, 12.151368], [3.86101, 1.240761, 11.233109], [7.023887, 4.250876, 10.220862], [5.441928, 2.248092, 9.252708], [3.851744, 0.25448, 8.271313], [7.038025, 3.249449, 7.268653], [5.40565, 1.24483, 6.371825], [5.49396, 4.291342, 5.357974], [6.270543, 8.216014, 14.524386], [7.95108, 6.225023, 15.441961], [7.939112, 9.230173, 16.442681], [6.369781, 7.222731, 17.449386], [4.791618, 5.250992, 18.419655], [7.944442, 8.211841, 0.97818], [6.382389, 6.245896, 1.99313], [6.283547, 9.202502, 2.894813], [8.284922, 7.207737, 4.12114], [6.694841, 5.275826, 13.334997], [7.11914, 8.216014, 12.145608], [5.438603, 6.225023, 11.228034], [8.600443, 9.229178, 10.222113], [7.019902, 7.222731, 9.220609], [5.441799, 5.248592, 8.25482], [8.59464, 8.212323, 7.237436], [7.007293, 6.245896, 6.229836], [7.106136, 9.202502, 5.328154], [7.849417, 3.242854, 14.518627], [0.075373, 1.240761, 15.436886], [0.064361, 4.250899, 16.446348], [7.947754, 2.248092, 17.417287], [6.375048, 0.257001, 18.396], [0.067599, 3.235783, 0.972342], [7.984033, 1.24483, 1.851142], [7.895723, 4.291342, 2.864992], [0.421085, 2.232067, 4.123234], [8.271944, 0.287243, 13.336675], [8.693767, 3.240982, 12.14789], [7.015684, 1.241882, 11.238834], [0.723889, 4.252265, 10.224235], [8.596634, 2.246667, 9.242326], [7.014634, 0.257001, 8.273995], [0.728735, 3.246225, 7.252437], [8.618534, 1.263573, 6.304704], [8.698419, 4.265541, 5.318386], [-0.02804, 8.218378, 14.525873], [1.647187, 6.219937, 15.444363], [1.638486, 9.22895, 16.440231], [0.068357, 7.221466, 17.449859], [7.947884, 5.248592, 18.415174], [1.641411, 8.230235, 0.984917], [0.077585, 6.249851, 1.984457], [-0.012903, 9.240648, 2.895653], [1.968191, 7.205478, 4.111483], [0.391898, 5.276228, 13.335731], [0.815756, 8.216865, 12.139562], [8.591334, 6.220778, 11.225215], [2.297897, 9.22895, 10.229764], [0.717923, 7.224769, 9.213609], [8.598065, 5.250992, 8.25034], [2.294972, 8.230235, 7.23805], [0.702189, 6.238728, 6.226578], [0.797394, 9.233443, 5.301232]]}}, {"cell": "Σ5(310) tilt boundary with one Pb", "site": "in place of one Mo, 0.1 Å from site 2, with like sites only 2.54 Å apart, 13 neighbours at 2.65–3.34 Å and the next at 3.91", "energy_from_the_grain_eV": -0.797, "k_mesh": [4, 3, 2], "energy_eV": -543430.5790738222, "stress_GPa": [[2.6404, -0.0397, 0.0242], [-0.0397, 1.2082, 0.2009], [0.0242, 0.2009, -1.1009]], "total_site_moment_bohr_magnetons": 0.0, "start_made_by": "relaxation in the learned potential PET-OMat", "start_angstrom": {"symbols": ["Mo", "Mo", "Mo", "Mo", "Mo", "Mo", "Mo", "Mo", "Mo", "Mo", "Mo", "Mo", "Mo", "Mo", "Mo", "Mo", "Mo", "Mo", "Mo", "Mo", "Mo", "Mo", "Mo", "Mo", "Mo", "Mo", "Mo", "Mo", "Mo", "Mo", "Mo", "Mo", "Mo", "Mo", "Mo", "Mo", "Mo", "Mo", "Mo", "Mo", "Mo", "Mo", "Mo", "Mo", "Mo", "Mo", "Mo", "Mo", "Mo", "Mo", "Mo", "Mo", "Mo", "Mo", "Mo", "Mo", "Mo", "Mo", "Mo", "Mo", "Mo", "Pb", "Mo", "Mo", "Mo", "Mo", "Mo", "Mo", "Mo", "Mo", "Mo", "Mo", "Mo", "Mo", "Mo", "Mo", "Mo", "Mo", "Mo", "Mo", "Mo", "Mo", "Mo", "Mo", "Mo", "Mo", "Mo", "Mo", "Mo", "Mo", "Mo", "Mo", "Mo", "Mo", "Mo", "Mo", "Mo", "Mo", "Mo", "Mo", "Mo", "Mo", "Mo", "Mo", "Mo", "Mo", "Mo", "Mo"], "cell": [[9.4533, 0.0, 0.0], [0.0, 9.964653, 0.0], [0.0, 0.0, 18.447028]], "positions": [[1.550202, 3.237492, 14.524291], [3.221545, 1.250573, 15.435679], [3.216262, 4.261963, 16.447501], [1.644595, 2.258019, 17.445153], [0.077485, 0.281813, 18.40956], [3.206843, 3.261974, 0.97172], [1.644315, 1.281293, 1.984135], [1.549505, 4.263065, 2.912665], [3.549629, 2.211524, 4.108391], [1.968924, 0.288509, 13.331694], [2.387153, 3.232481, 12.13804], [0.716407, 1.234625, 11.224253], [3.870879, 4.242068, 10.21784], [2.291639, 2.23245, 9.21471], [0.718893, 0.254484, 8.244849], [3.865249, 3.222563, 7.242279], [2.284916, 1.250093, 6.221929], [2.384438, 4.236444, 5.3108], [3.129694, 8.226674, 14.530981], [4.797309, 6.229887, 15.439737], [4.790627, 9.247667, 16.435211], [3.209028, 7.229604, 17.438195], [1.6426, 5.271624, 18.419049], [4.758215, 8.213106, 0.911451], [3.221699, 6.255256, 1.988756], [3.09915, 9.246328, 2.919949], [5.077241, 7.026285, 4.187292], [3.541924, 5.272346, 13.335601], [3.964781, 8.213858, 12.145839], [2.290223, 6.217211, 11.219892], [5.447783, 9.227103, 10.227826], [3.865704, 7.215606, 9.229219], [2.289971, 5.23016, 8.245676], [5.440288, 8.206193, 7.271013], [3.856902, 6.22592, 6.260578], [3.925733, 9.200116, 5.339261], [4.700093, 3.243326, 14.520249], [6.371179, 1.245396, 15.452549], [6.367105, 4.259871, 16.444271], [4.794209, 2.262014, 17.428528], [3.217311, 0.279247, 18.413318], [6.369173, 3.271218, 0.969103], [4.750679, 1.352562, 1.915974], [4.701387, 4.268631, 2.910744], [6.702488, 2.250766, 4.112698], [5.120421, 0.291692, 13.330707], [5.536635, 3.234174, 12.136956], [3.864457, 1.23651, 11.225715], [7.025001, 4.241496, 10.219059], [5.442515, 2.23332, 9.219909], [3.867205, 0.254165, 8.251036], [7.022013, 3.217864, 7.249302], [5.428714, 1.257367, 6.245866], [5.529184, 4.225519, 5.315921], [6.277784, 8.226153, 14.525273], [7.946707, 6.22925, 15.43858], [7.943798, 9.249223, 16.430733], [6.370311, 7.234037, 17.43335], [4.796145, 5.250813, 18.422451], [7.994485, 8.209443, 0.900347], [6.379199, 6.262398, 1.979646], [6.2796, 9.26632, 2.975975], [8.307104, 7.157174, 4.14727], [6.695794, 5.26888, 13.330798], [7.117589, 8.210612, 12.142722], [5.440198, 6.217118, 11.226992], [8.602265, 9.224968, 10.225724], [7.0191, 7.212102, 9.229919], [5.446057, 5.229465, 8.247296], [8.604576, 8.202761, 7.271578], [7.013901, 6.214528, 6.243933], [7.110941, 9.213772, 5.495477], [7.850685, 3.240391, 14.520015], [0.06854, 1.250221, 15.433894], [0.06478, 4.262378, 16.447124], [7.949709, 2.260815, 17.433206], [6.377911, 0.271915, 18.422648], [0.075278, 3.26193, 0.975338], [7.99456, 1.340159, 1.93829], [7.850413, 4.269161, 2.913053], [0.401053, 2.209398, 4.115103], [8.273467, 0.284104, 13.331269], [8.690386, 3.228876, 12.137214], [7.016832, 1.239123, 11.238584], [0.721937, 4.239805, 10.214666], [8.595345, 2.23352, 9.21951], [7.019827, 0.260927, 8.284791], [0.720391, 3.225561, 7.23548], [8.590901, 1.251026, 6.244097], [8.679208, 4.236344, 5.313812], [-0.021692, 8.222388, 14.532355], [1.647413, 6.226563, 15.419374], [1.64155, 9.243738, 16.45014], [0.075063, 7.233773, 17.444897], [7.944125, 5.247801, 18.420734], [1.650946, 8.236519, 0.985533], [0.075862, 6.257086, 1.984984], [0.012709, 9.24669, 2.884003], [1.967298, 7.186277, 4.118167], [0.393687, 5.267258, 13.33326], [0.81682, 8.21146, 12.144597], [8.594357, 6.215362, 11.224656], [2.296901, 9.224615, 10.220865], [0.720405, 7.210191, 9.227188], [8.595989, 5.231619, 8.242514], [2.289541, 8.212444, 7.240931], [0.712074, 6.23069, 6.228205], [0.796428, 9.218144, 5.310632]]}, "relaxed_by_dft_angstrom": {"symbols": ["Mo", "Mo", "Mo", "Mo", "Mo", "Mo", "Mo", "Mo", "Mo", "Mo", "Mo", "Mo", "Mo", "Mo", "Mo", "Mo", "Mo", "Mo", "Mo", "Mo", "Mo", "Mo", "Mo", "Mo", "Mo", "Mo", "Mo", "Mo", "Mo", "Mo", "Mo", "Mo", "Mo", "Mo", "Mo", "Mo", "Mo", "Mo", "Mo", "Mo", "Mo", "Mo", "Mo", "Mo", "Mo", "Mo", "Mo", "Mo", "Mo", "Mo", "Mo", "Mo", "Mo", "Mo", "Mo", "Mo", "Mo", "Mo", "Mo", "Mo", "Mo", "Pb", "Mo", "Mo", "Mo", "Mo", "Mo", "Mo", "Mo", "Mo", "Mo", "Mo", "Mo", "Mo", "Mo", "Mo", "Mo", "Mo", "Mo", "Mo", "Mo", "Mo", "Mo", "Mo", "Mo", "Mo", "Mo", "Mo", "Mo", "Mo", "Mo", "Mo", "Mo", "Mo", "Mo", "Mo", "Mo", "Mo", "Mo", "Mo", "Mo", "Mo", "Mo", "Mo", "Mo", "Mo", "Mo", "Mo"], "cell": [[9.4533, 0.0, 0.0], [0.0, 9.964653, 0.0], [0.0, 0.0, 18.447028]], "positions": [[1.543538, 3.23759, 14.522234], [3.215884, 1.252072, 15.437915], [3.207406, 4.261536, 16.443701], [1.634572, 2.257747, 17.445511], [0.072422, 0.281052, 18.40776], [3.198623, 3.264022, 0.967515], [1.641436, 1.276588, 1.985428], [1.545702, 4.262593, 2.909998], [3.560377, 2.212495, 4.110313], [1.968106, 0.294188, 13.327753], [2.388743, 3.237583, 12.139586], [0.715701, 1.235029, 11.22416], [3.876493, 4.240412, 10.219261], [2.298554, 2.231074, 9.21537], [0.728732, 0.255339, 8.247083], [3.875915, 3.218667, 7.239543], [2.291061, 1.252043, 6.220776], [2.397893, 4.242701, 5.303754], [3.127004, 8.231272, 14.531635], [4.794281, 6.230338, 15.43953], [4.779706, 9.250447, 16.427631], [3.201887, 7.232542, 17.434839], [1.633786, 5.271438, 18.418791], [4.745796, 8.216612, 0.910792], [3.216055, 6.256691, 1.98067], [3.0979, 9.244104, 2.922179], [5.090918, 7.008563, 4.201488], [3.535988, 5.277696, 13.337346], [3.979101, 8.211386, 12.152363], [2.293052, 6.213939, 11.217023], [5.455032, 9.227268, 10.230852], [3.875026, 7.217422, 9.230379], [2.295415, 5.229603, 8.249916], [5.455634, 8.206803, 7.264719], [3.860336, 6.221069, 6.271313], [3.925186, 9.188128, 5.338362], [4.692016, 3.246147, 14.513361], [6.366854, 1.247435, 15.453315], [6.358819, 4.258926, 16.439566], [4.783876, 2.263547, 17.425207], [3.202263, 0.281123, 18.411069], [6.357595, 3.273934, 0.970186], [4.746827, 1.352161, 1.919927], [4.705442, 4.272412, 2.90834], [6.711089, 2.234399, 4.114119], [5.118226, 0.298823, 13.329827], [5.538789, 3.237463, 12.136117], [3.865453, 1.23472, 11.225955], [7.0309, 4.239191, 10.21829], [5.451015, 2.231752, 9.219933], [3.873709, 0.253521, 8.250799], [7.032866, 3.220754, 7.246216], [5.429145, 1.257231, 6.249209], [5.539609, 4.21858, 5.3114], [6.271996, 8.228706, 14.52054], [7.94305, 6.230613, 15.438787], [7.932311, 9.250001, 16.429748], [6.361866, 7.230739, 17.427667], [4.788664, 5.250767, 18.418482], [7.978028, 8.212038, 0.908295], [6.378878, 6.272065, 1.968992], [6.282695, 9.26352, 2.979505], [8.307854, 7.167237, 4.153692], [6.691395, 5.268775, 13.332511], [7.128189, 8.211941, 12.148986], [5.44417, 6.215805, 11.224344], [8.609514, 9.222408, 10.231244], [7.026124, 7.212801, 9.229974], [5.45162, 5.229348, 8.248919], [8.613102, 8.20775, 7.269482], [7.014556, 6.215505, 6.251434], [7.11971, 9.2232, 5.490041], [7.841594, 3.24037, 14.514907], [0.066563, 1.251232, 15.436819], [0.055906, 4.259861, 16.447989], [7.941009, 2.262368, 17.43309], [6.364531, 0.27089, 18.425923], [0.062921, 3.256817, 0.978176], [7.990885, 1.323306, 1.933363], [7.834779, 4.261734, 2.915868], [0.401114, 2.220742, 4.119988], [8.272711, 0.292172, 13.331653], [8.692968, 3.22852, 12.136005], [7.018182, 1.237557, 11.237539], [0.727405, 4.239968, 10.215103], [8.601566, 2.231737, 9.219791], [7.029768, 0.260124, 8.283635], [0.727792, 3.226447, 7.231481], [8.594671, 1.251717, 6.237119], [8.68642, 4.246288, 5.307602], [-0.030134, 8.226145, 14.531797], [1.644185, 6.231014, 15.418194], [1.631493, 9.243609, 16.447304], [0.066088, 7.233076, 17.440921], [7.935961, 5.250973, 18.421806], [1.640423, 8.237159, 0.983565], [0.072327, 6.251522, 1.988589], [0.004318, 9.233226, 2.893665], [1.98368, 7.182686, 4.119701], [0.386296, 5.262563, 13.332594], [0.827731, 8.210274, 12.151892], [8.597102, 6.211845, 11.22426], [2.30562, 9.221161, 10.227151], [0.727243, 7.211026, 9.229749], [8.6012, 5.231379, 8.242955], [2.296889, 8.213134, 7.242917], [0.717622, 6.234435, 6.234215], [0.813467, 9.218336, 5.311821]]}}, {"cell": "Σ5(310) tilt boundary with one Pb", "site": "in place of one Mo, 0.1 Å from site 3, 13 neighbours at 2.76–3.22 Å and the next at 3.94", "energy_from_the_grain_eV": -0.517, "k_mesh": [4, 3, 2], "energy_eV": -543430.3099793999, "stress_GPa": [[2.5003, 0.0024, 0.1186], [0.0024, 1.0118, -0.0087], [0.1186, -0.0087, -0.8242]], "total_site_moment_bohr_magnetons": 0.0, "start_made_by": "relaxation in the learned potential PET-OMat", "start_angstrom": {"symbols": ["Mo", "Mo", "Mo", "Mo", "Mo", "Mo", "Mo", "Mo", "Mo", "Mo", "Mo", "Mo", "Mo", "Mo", "Mo", "Mo", "Mo", "Mo", "Mo", "Mo", "Mo", "Mo", "Mo", "Mo", "Mo", "Mo", "Mo", "Mo", "Mo", "Mo", "Mo", "Mo", "Mo", "Mo", "Mo", "Mo", "Mo", "Mo", "Mo", "Mo", "Mo", "Mo", "Pb", "Mo", "Mo", "Mo", "Mo", "Mo", "Mo", "Mo", "Mo", "Mo", "Mo", "Mo", "Mo", "Mo", "Mo", "Mo", "Mo", "Mo", "Mo", "Mo", "Mo", "Mo", "Mo", "Mo", "Mo", "Mo", "Mo", "Mo", "Mo", "Mo", "Mo", "Mo", "Mo", "Mo", "Mo", "Mo", "Mo", "Mo", "Mo", "Mo", "Mo", "Mo", "Mo", "Mo", "Mo", "Mo", "Mo", "Mo", "Mo", "Mo", "Mo", "Mo", "Mo", "Mo", "Mo", "Mo", "Mo", "Mo", "Mo", "Mo", "Mo", "Mo", "Mo", "Mo", "Mo", "Mo"], "cell": [[9.4533, 0.0, 0.0], [0.0, 9.964653, 0.0], [0.0, 0.0, 18.447028]], "positions": [[1.550657, 3.236022, 14.523847], [3.222411, 1.24303, 15.430585], [3.215787, 4.255383, 16.432987], [1.642742, 2.24482, 17.44264], [0.069896, 0.264898, 18.429218], [3.184048, 3.289897, 0.935048], [1.637118, 1.258171, 1.987023], [1.549268, 4.250021, 2.914117], [3.491571, 2.276071, 4.270092], [1.967619, 0.28446, 13.335344], [2.386239, 3.234536, 12.138364], [0.713117, 1.241864, 11.225292], [3.870392, 4.253348, 10.221752], [2.289289, 2.24392, 9.22119], [0.70961, 0.259565, 8.247121], [3.865357, 3.244095, 7.258571], [2.277833, 1.269979, 6.252032], [2.358155, 4.262595, 5.332664], [3.126031, 8.216946, 14.524996], [4.79558, 6.222918, 15.435793], [4.792478, 9.23188, 16.441967], [3.222304, 7.216469, 17.445755], [1.640876, 5.247617, 18.421199], [4.790816, 8.210348, 0.978641], [3.226405, 6.237145, 1.992071], [3.049086, 9.150957, 2.945114], [5.119061, 7.164117, 4.113523], [3.544576, 5.268752, 13.328696], [3.959892, 8.218587, 12.135299], [2.289646, 6.224189, 11.224517], [5.445806, 9.234453, 10.214315], [3.865732, 7.227138, 9.216892], [2.290423, 5.248512, 8.248849], [5.446127, 8.221098, 7.237675], [3.862133, 6.246272, 6.241857], [3.950964, 9.222038, 5.322417], [4.704794, 3.231065, 14.534343], [6.373896, 1.242752, 15.429392], [6.369039, 4.257019, 16.42675], [4.798172, 2.240758, 17.452033], [3.191863, 0.237, 18.386037], [6.422777, 3.311819, 0.920204], [4.82914, 1.285576, 2.09546], [4.710185, 4.277164, 2.895635], [6.776448, 2.261036, 4.195352], [5.118437, 0.286095, 13.330506], [5.537465, 3.236126, 12.136], [3.864935, 1.242073, 11.223487], [7.019487, 4.252747, 10.217794], [5.441055, 2.244261, 9.21434], [3.865057, 0.26282, 8.245188], [7.014261, 3.244432, 7.245007], [5.436606, 1.265928, 6.240055], [5.529904, 4.259708, 5.314216], [6.276533, 8.217331, 14.52362], [7.946666, 6.223219, 15.441417], [7.951282, 9.228756, 16.443753], [6.371863, 7.218961, 17.443642], [4.795738, 5.261014, 18.413032], [7.953159, 8.204785, 0.97241], [6.377256, 6.240293, 1.982716], [6.344461, 9.11592, 2.940548], [8.283281, 7.181391, 4.115329], [6.694838, 5.269551, 13.32801], [7.110623, 8.219241, 12.134433], [5.440065, 6.226223, 11.221937], [8.595432, 9.234876, 10.212428], [7.015733, 7.227287, 9.213487], [5.441187, 5.245234, 8.242756], [8.597161, 8.220162, 7.238435], [7.013268, 6.246755, 6.231389], [7.114296, 9.230922, 5.310981], [7.853779, 3.236346, 14.521762], [0.071404, 1.237665, 15.442868], [0.067519, 4.250101, 16.447234], [7.956417, 2.242925, 17.43866], [6.408132, 0.238424, 18.377962], [0.073898, 3.238144, 0.983297], [7.95936, 1.262305, 1.994008], [7.86309, 4.25601, 2.908969], [0.404328, 2.209715, 4.110656], [8.268875, 0.286803, 13.333348], [8.687475, 3.236248, 12.134612], [7.015353, 1.242352, 11.222117], [0.717791, 4.252215, 10.219039], [8.589083, 2.243897, 9.218101], [7.014624, 0.265527, 8.238941], [0.70731, 3.239416, 7.253572], [8.592707, 1.265381, 6.237637], [8.691131, 4.253634, 5.31277], [-0.030049, 8.211875, 14.507319], [1.644337, 6.224854, 15.441997], [1.639478, 9.231086, 16.449861], [0.071942, 7.237568, 17.441527], [7.953703, 5.244764, 18.417], [1.639265, 8.210605, 0.980637], [0.073912, 6.241714, 1.990222], [-0.022336, 9.229536, 2.907859], [1.955463, 7.162485, 4.122243], [0.392812, 5.268726, 13.329999], [0.808921, 8.217756, 12.134183], [8.590749, 6.225688, 11.222425], [2.29502, 9.23398, 10.213509], [0.713404, 7.227219, 9.220018], [8.590234, 5.247126, 8.241847], [2.292579, 8.221915, 7.237013], [0.702383, 6.253102, 6.252518], [0.804271, 9.22929, 5.306799]]}, "relaxed_by_dft_angstrom": {"symbols": ["Mo", "Mo", "Mo", "Mo", "Mo", "Mo", "Mo", "Mo", "Mo", "Mo", "Mo", "Mo", "Mo", "Mo", "Mo", "Mo", "Mo", "Mo", "Mo", "Mo", "Mo", "Mo", "Mo", "Mo", "Mo", "Mo", "Mo", "Mo", "Mo", "Mo", "Mo", "Mo", "Mo", "Mo", "Mo", "Mo", "Mo", "Mo", "Mo", "Mo", "Mo", "Mo", "Pb", "Mo", "Mo", "Mo", "Mo", "Mo", "Mo", "Mo", "Mo", "Mo", "Mo", "Mo", "Mo", "Mo", "Mo", "Mo", "Mo", "Mo", "Mo", "Mo", "Mo", "Mo", "Mo", "Mo", "Mo", "Mo", "Mo", "Mo", "Mo", "Mo", "Mo", "Mo", "Mo", "Mo", "Mo", "Mo", "Mo", "Mo", "Mo", "Mo", "Mo", "Mo", "Mo", "Mo", "Mo", "Mo", "Mo", "Mo", "Mo", "Mo", "Mo", "Mo", "Mo", "Mo", "Mo", "Mo", "Mo", "Mo", "Mo", "Mo", "Mo", "Mo", "Mo", "Mo", "Mo", "Mo"], "cell": [[9.4533, 0.0, 0.0], [0.0, 9.964653, 0.0], [0.0, 0.0, 18.447028]], "positions": [[1.54997, 3.239441, 14.523063], [3.222776, 1.242152, 15.426308], [3.216291, 4.253866, 16.430646], [1.636833, 2.245889, 17.435502], [0.070746, 0.272343, 18.432571], [3.17375, 3.296273, 0.931321], [1.661129, 1.267149, 1.988227], [1.547182, 4.252604, 2.917959], [3.503887, 2.267188, 4.279568], [1.964731, 0.28046, 13.335555], [2.38582, 3.23367, 12.140456], [0.709609, 1.241164, 11.227846], [3.86989, 4.24991, 10.224432], [2.290499, 2.242761, 9.219226], [0.710001, 0.260305, 8.249686], [3.867248, 3.240475, 7.256676], [2.268864, 1.2676, 6.248296], [2.361893, 4.26212, 5.331267], [3.125578, 8.21111, 14.523275], [4.795535, 6.220667, 15.43776], [4.789593, 9.227953, 16.434036], [3.22646, 7.220785, 17.447387], [1.637347, 5.249923, 18.417787], [4.786655, 8.228773, 0.984159], [3.231755, 6.23759, 1.994126], [3.071068, 9.162865, 2.951655], [5.127547, 7.151651, 4.123015], [3.544245, 5.267513, 13.326024], [3.95793, 8.220281, 12.138256], [2.286079, 6.22321, 11.225553], [5.445977, 9.232304, 10.214972], [3.864696, 7.224629, 9.218601], [2.288931, 5.245518, 8.248618], [5.447937, 8.218915, 7.241768], [3.861063, 6.249426, 6.249191], [3.941764, 9.208053, 5.329433], [4.700692, 3.230097, 14.533605], [6.373818, 1.245332, 15.422935], [6.367011, 4.257484, 16.42332], [4.801428, 2.239156, 17.454127], [3.179284, 0.238859, 18.376678], [6.415807, 3.315831, 0.919007], [4.840015, 1.284562, 2.077036], [4.73051, 4.264076, 2.890424], [6.774558, 2.253211, 4.197893], [5.115934, 0.282858, 13.3286], [5.53855, 3.234178, 12.136806], [3.861813, 1.239054, 11.224904], [7.019026, 4.250786, 10.220556], [5.441406, 2.243254, 9.21262], [3.865354, 0.263841, 8.245819], [7.01725, 3.246365, 7.244858], [5.426159, 1.262488, 6.231416], [5.520718, 4.268031, 5.315627], [6.271522, 8.216406, 14.522091], [7.94484, 6.221673, 15.443212], [7.948671, 9.227015, 16.439141], [6.374105, 7.217934, 17.44403], [4.79685, 5.269911, 18.415586], [7.955311, 8.201957, 0.97736], [6.379251, 6.244651, 1.979343], [6.355655, 9.115404, 2.946598], [8.278067, 7.186507, 4.115066], [6.692783, 5.269509, 13.326881], [7.111564, 8.223404, 12.139724], [5.437256, 6.225782, 11.224299], [8.593918, 9.234762, 10.214916], [7.016024, 7.22733, 9.215964], [5.442714, 5.245096, 8.245638], [8.596722, 8.218073, 7.242902], [7.011753, 6.247756, 6.23504], [7.113708, 9.241722, 5.312076], [7.850182, 3.239167, 14.521848], [0.073563, 1.237732, 15.443969], [0.064649, 4.251152, 16.444394], [7.959221, 2.242525, 17.432462], [6.420205, 0.237998, 18.368359], [0.070539, 3.238281, 0.981633], [7.958631, 1.261163, 1.995702], [7.863397, 4.255591, 2.914047], [0.402713, 2.205872, 4.111559], [8.263273, 0.293114, 13.337427], [8.687823, 3.236999, 12.1368], [7.011714, 1.240789, 11.220537], [0.716132, 4.252149, 10.222046], [8.589826, 2.243811, 9.219709], [7.01323, 0.266614, 8.238468], [0.709538, 3.242316, 7.253225], [8.585966, 1.269389, 6.241622], [8.696774, 4.251706, 5.30868], [-0.030813, 8.207727, 14.502221], [1.644492, 6.221885, 15.444294], [1.633531, 9.231437, 16.440599], [0.075636, 7.240243, 17.44137], [7.953475, 5.244771, 18.412363], [1.640334, 8.209555, 0.985765], [0.075585, 6.240608, 1.984153], [-0.009505, 9.227375, 2.908727], [1.957541, 7.167294, 4.116796], [0.392479, 5.271538, 13.326342], [0.806167, 8.218242, 12.137382], [8.586761, 6.224787, 11.222007], [2.294473, 9.233755, 10.213017], [0.710151, 7.225785, 9.221717], [8.589602, 5.246428, 8.242267], [2.290219, 8.221535, 7.240598], [0.70429, 6.251183, 6.250249], [0.800655, 9.227399, 5.309436]]}}, {"cell": "clean Σ5(210) tilt boundary", "k_mesh": [4, 5, 2], "energy_eV": -417259.3642981963, "stress_GPa": [[2.1112, -0.0, -0.0], [-0.0, 2.8849, 0.6803], [-0.0, 0.6803, 0.0646]], "total_site_moment_bohr_magnetons": 0.0, "start_made_by": "relaxation in the learned potential PET-OMat", "start_angstrom": {"symbols": ["Mo", "Mo", "Mo", "Mo", "Mo", "Mo", "Mo", "Mo", "Mo", "Mo", "Mo", "Mo", "Mo", "Mo", "Mo", "Mo", "Mo", "Mo", "Mo", "Mo", "Mo", "Mo", "Mo", "Mo", "Mo", "Mo", "Mo", "Mo", "Mo", "Mo", "Mo", "Mo", "Mo", "Mo", "Mo", "Mo", "Mo", "Mo", "Mo", "Mo", "Mo", "Mo", "Mo", "Mo", "Mo", "Mo", "Mo", "Mo", "Mo", "Mo", "Mo", "Mo", "Mo", "Mo", "Mo", "Mo", "Mo", "Mo", "Mo", "Mo", "Mo", "Mo", "Mo", "Mo", "Mo", "Mo", "Mo", "Mo", "Mo", "Mo", "Mo", "Mo", "Mo", "Mo", "Mo", "Mo", "Mo", "Mo", "Mo", "Mo", "Mo", "Mo", "Mo", "Mo"], "cell": [[9.4533, 0.0, 0.0], [0.0, 7.046074, -0.0], [0.0, -3.053299, 20.233088]], "positions": [[2.997783, 3.640136, 15.778866], [1.420515, 1.489416, 16.31053], [2.972782, -0.55738, 17.06934], [1.408091, 4.330616, 17.81642], [2.986838, 2.212335, 18.487894], [1.411616, 0.116367, 19.184777], [2.984653, -1.9943, 19.892651], [1.409103, 5.977842, 0.371061], [2.987166, 3.867176, 1.078935], [1.411288, 1.771207, 1.775817], [2.983641, -0.347074, 2.447291], [1.397232, 4.540922, 3.194372], [2.996065, 2.494126, 3.953182], [1.422233, 0.343406, 4.484846], [1.345103, -1.209489, 15.034734], [1.476311, 3.193314, 13.77445], [9.368434, 0.974636, 13.608447], [1.586668, -1.137845, 12.573951], [9.403434, 3.758377, 11.776877], [1.529087, 1.619054, 11.233586], [9.423526, -0.430827, 10.546249], [1.545776, 4.414369, 9.717463], [9.406837, 2.364488, 9.030125], [1.525684, 0.225165, 8.486834], [0.011118, 5.121387, 7.689761], [1.490684, 3.008906, 6.655264], [9.354061, 0.790228, 6.489261], [2.920653, 5.193031, 5.228978], [6.148883, 3.640136, 15.778866], [4.571615, 1.489416, 16.31053], [6.123882, -0.55738, 17.06934], [4.559191, 4.330616, 17.81642], [6.137938, 2.212335, 18.487894], [4.562716, 0.116367, 19.184777], [6.135753, -1.9943, 19.892651], [4.560203, 5.977842, 0.371061], [6.138266, 3.867176, 1.078935], [4.562388, 1.771207, 1.775817], [6.134741, -0.347074, 2.447291], [4.548332, 4.540922, 3.194372], [6.147165, 2.494126, 3.953182], [4.573333, 0.343406, 4.484846], [4.496203, -1.209489, 15.034734], [4.627411, 3.193314, 13.77445], [3.066234, 0.974636, 13.608447], [4.737768, -1.137845, 12.573951], [3.101234, 3.758377, 11.776877], [4.680187, 1.619054, 11.233586], [3.121326, -0.430827, 10.546249], [4.696876, 4.414369, 9.717463], [3.104637, 2.364488, 9.030125], [4.676784, 0.225165, 8.486834], [3.162218, 5.121387, 7.689761], [4.641784, 3.008906, 6.655264], [3.051861, 0.790228, 6.489261], [6.071753, 5.193031, 5.228978], [9.299983, 3.640136, 15.778866], [7.722715, 1.489416, 16.31053], [9.274982, -0.55738, 17.06934], [7.710291, 4.330616, 17.81642], [9.289038, 2.212335, 18.487894], [7.713816, 0.116367, 19.184777], [9.286853, -1.9943, 19.892651], [7.711303, 5.977842, 0.371061], [9.289366, 3.867176, 1.078935], [7.713488, 1.771207, 1.775817], [9.285841, -0.347074, 2.447291], [7.699432, 4.540922, 3.194372], [9.298265, 2.494126, 3.953182], [7.724433, 0.343406, 4.484846], [7.647303, -1.209489, 15.034734], [7.778511, 3.193314, 13.77445], [6.217334, 0.974636, 13.608447], [7.888868, -1.137845, 12.573951], [6.252334, 3.758377, 11.776877], [7.831287, 1.619054, 11.233586], [6.272426, -0.430827, 10.546249], [7.847976, 4.414369, 9.717463], [6.255737, 2.364488, 9.030125], [7.827884, 0.225165, 8.486834], [6.313318, 5.121387, 7.689761], [7.792884, 3.008906, 6.655264], [6.202961, 0.790228, 6.489261], [9.222853, 5.193031, 5.228978]]}, "relaxed_by_dft_angstrom": {"symbols": ["Mo", "Mo", "Mo", "Mo", "Mo", "Mo", "Mo", "Mo", "Mo", "Mo", "Mo", "Mo", "Mo", "Mo", "Mo", "Mo", "Mo", "Mo", "Mo", "Mo", "Mo", "Mo", "Mo", "Mo", "Mo", "Mo", "Mo", "Mo", "Mo", "Mo", "Mo", "Mo", "Mo", "Mo", "Mo", "Mo", "Mo", "Mo", "Mo", "Mo", "Mo", "Mo", "Mo", "Mo", "Mo", "Mo", "Mo", "Mo", "Mo", "Mo", "Mo", "Mo", "Mo", "Mo", "Mo", "Mo", "Mo", "Mo", "Mo", "Mo", "Mo", "Mo", "Mo", "Mo", "Mo", "Mo", "Mo", "Mo", "Mo", "Mo", "Mo", "Mo", "Mo", "Mo", "Mo", "Mo", "Mo", "Mo", "Mo", "Mo", "Mo", "Mo", "Mo", "Mo"], "cell": [[9.4533, 0.0, 0.0], [0.0, 7.046074, 0.0], [0.0, -3.053299, 20.233088]], "positions": [[2.954539, 3.603822, 15.80185], [1.395892, 1.450351, 16.31299], [2.915157, -0.58458, 17.067866], [1.364966, 4.325785, 17.814678], [2.950247, 2.198098, 18.488725], [1.375812, 0.106427, 19.184645], [2.944017, -1.994581, 19.902513], [1.368467, 5.978123, 0.361198], [2.951362, 3.877115, 1.079066], [1.374697, 1.785444, 1.774987], [2.940516, -0.342243, 2.449033], [1.339607, 4.568123, 3.195846], [2.971442, 2.533191, 3.950722], [1.378989, 0.37972, 4.461862], [1.226199, -1.214053, 15.004457], [1.498674, 3.257589, 13.785637], [9.393061, 1.011698, 13.588055], [1.709827, -1.13447, 12.574357], [9.481789, 3.753177, 11.771745], [1.596245, 1.622353, 11.228971], [9.508416, -0.436899, 10.548384], [1.630666, 4.420441, 9.715327], [9.473995, 2.361189, 9.034741], [1.604039, 0.230365, 8.491966], [0.134277, 5.118012, 7.689355], [1.515311, 2.971844, 6.675657], [9.376424, 0.725953, 6.478075], [2.801749, 5.197595, 5.259254], [6.105639, 3.603822, 15.80185], [4.546992, 1.450351, 16.31299], [6.066257, -0.58458, 17.067866], [4.516066, 4.325785, 17.814678], [6.101347, 2.198098, 18.488725], [4.526912, 0.106427, 19.184645], [6.095117, -1.994581, 19.902513], [4.519567, 5.978123, 0.361198], [6.102462, 3.877115, 1.079066], [4.525797, 1.785444, 1.774987], [6.091616, -0.342243, 2.449033], [4.490707, 4.568123, 3.195846], [6.122542, 2.533191, 3.950722], [4.530089, 0.37972, 4.461862], [4.377299, -1.214053, 15.004457], [4.649774, 3.257589, 13.785637], [3.090861, 1.011698, 13.588055], [4.860927, -1.13447, 12.574357], [3.179589, 3.753177, 11.771745], [4.747345, 1.622353, 11.228971], [3.206216, -0.436899, 10.548384], [4.781766, 4.420441, 9.715327], [3.171795, 2.361189, 9.034741], [4.755139, 0.230365, 8.491966], [3.285377, 5.118012, 7.689355], [4.666411, 2.971844, 6.675657], [3.074224, 0.725953, 6.478075], [5.952849, 5.197595, 5.259254], [9.256739, 3.603822, 15.80185], [7.698092, 1.450351, 16.31299], [9.217357, -0.58458, 17.067866], [7.667166, 4.325785, 17.814678], [9.252447, 2.198098, 18.488725], [7.678012, 0.106427, 19.184645], [9.246217, -1.994581, 19.902513], [7.670667, 5.978123, 0.361198], [9.253562, 3.877115, 1.079066], [7.676897, 1.785444, 1.774987], [9.242716, -0.342243, 2.449033], [7.641807, 4.568123, 3.195846], [9.273642, 2.533191, 3.950722], [7.681189, 0.37972, 4.461862], [7.528399, -1.214053, 15.004457], [7.800874, 3.257589, 13.785637], [6.241961, 1.011698, 13.588055], [8.012027, -1.13447, 12.574357], [6.330689, 3.753177, 11.771745], [7.898445, 1.622353, 11.228971], [6.357316, -0.436899, 10.548384], [7.932866, 4.420441, 9.715327], [6.322895, 2.361189, 9.034741], [7.906239, 0.230365, 8.491966], [6.436477, 5.118012, 7.689355], [7.817511, 2.971844, 6.675657], [6.225324, 0.725953, 6.478075], [9.103949, 5.197595, 5.259254]]}}, {"cell": "Σ5(210) tilt boundary with one Pb", "site": "in place of one Mo, 0.2 Å from site 3, 12 neighbours at 2.66–3.34 Å and the next at 3.81", "energy_from_the_grain_eV": -1.705, "k_mesh": [4, 5, 2], "energy_eV": -424212.0912876503, "stress_GPa": [[0.9219, -0.0241, 0.5813], [-0.0241, 1.6655, 0.5937], [0.5813, 0.5937, -2.5746]], "total_site_moment_bohr_magnetons": 0.0, "start_made_by": "relaxation in the learned potential PET-OMat", "start_angstrom": {"symbols": ["Mo", "Mo", "Mo", "Mo", "Mo", "Mo", "Mo", "Mo", "Mo", "Mo", "Mo", "Mo", "Mo", "Mo", "Mo", "Mo", "Mo", "Mo", "Mo", "Mo", "Mo", "Mo", "Mo", "Mo", "Mo", "Mo", "Mo", "Mo", "Mo", "Mo", "Mo", "Mo", "Mo", "Mo", "Mo", "Mo", "Mo", "Mo", "Mo", "Mo", "Mo", "Mo", "Mo", "Mo", "Mo", "Mo", "Mo", "Mo", "Mo", "Mo", "Mo", "Mo", "Mo", "Mo", "Mo", "Pb", "Mo", "Mo", "Mo", "Mo", "Mo", "Mo", "Mo", "Mo", "Mo", "Mo", "Mo", "Mo", "Mo", "Mo", "Mo", "Mo", "Mo", "Mo", "Mo", "Mo", "Mo", "Mo", "Mo", "Mo", "Mo", "Mo", "Mo", "Mo"], "cell": [[9.4533, 0.0, 0.0], [0.0, 7.046074, 0.0], [0.0, -3.053299, 20.233088]], "positions": [[2.982626, 3.654069, 15.788701], [1.42291, 1.495179, 16.311434], [2.957824, -0.53207, 17.05449], [1.402626, 4.375082, 17.799128], [2.985019, 2.252603, 18.474637], [1.413117, 0.157673, 19.154866], [2.982716, -1.934259, 19.877563], [1.408439, 6.045838, 0.323703], [2.98237, 3.926884, 1.042606], [1.413983, 1.849862, 1.754808], [2.978992, -0.279264, 2.414793], [1.393901, 4.647931, 3.103781], [3.009859, 2.586764, 3.953361], [1.411547, 0.463357, 4.434922], [1.30554, -1.205288, 15.013141], [1.485424, 3.206576, 13.796716], [9.359002, 0.950625, 13.560567], [1.614313, -1.19444, 12.577222], [9.443017, 3.689298, 11.800877], [1.539992, 1.559591, 11.244749], [9.444445, -0.498167, 10.560399], [1.560509, 4.353886, 9.728857], [9.420729, 2.284246, 9.058053], [1.549759, 0.153711, 8.492043], [0.006047, 5.037071, 7.688584], [1.48744, 2.917118, 6.743697], [9.354157, 0.646429, 6.480949], [2.753378, 5.190806, 5.230456], [6.130489, 3.664379, 15.787262], [4.571321, 1.500876, 16.3247], [6.111524, -0.531069, 17.056384], [4.55314, 4.37957, 17.795401], [6.137436, 2.259442, 18.473379], [4.564786, 0.161241, 19.164334], [6.133667, -1.941125, 19.889167], [4.556643, 6.043632, 0.324741], [6.139807, 3.936516, 1.031841], [4.565632, 1.845213, 1.746906], [6.134246, -0.287573, 2.411634], [4.508499, 4.635517, 3.089463], [6.156079, 2.556413, 3.874772], [4.546215, 0.437525, 4.416608], [4.462166, -1.19966, 15.001694], [4.631347, 3.20238, 13.805298], [3.068876, 0.950057, 13.563114], [4.750555, -1.206621, 12.566506], [3.114981, 3.689222, 11.801297], [4.689842, 1.560096, 11.273094], [3.134747, -0.498009, 10.56204], [4.70004, 4.36182, 9.782494], [3.112176, 2.284302, 9.05973], [4.696327, 0.176817, 8.521684], [3.195574, 5.039193, 7.696556], [4.610098, 2.874268, 6.809362], [3.073389, 0.650591, 6.48158], [6.058027, 5.101609, 5.349641], [9.278972, 3.652496, 15.788538], [7.726266, 1.5004, 16.323663], [9.265356, -0.532041, 17.055957], [7.705252, 4.378999, 17.795587], [9.29022, 2.252177, 18.474823], [7.713727, 0.160967, 19.163696], [9.284962, -1.934207, 19.87753], [7.712873, 6.043567, 0.323632], [9.298157, 3.92669, 1.043119], [7.714985, 1.844629, 1.745671], [9.289454, -0.278667, 2.413453], [7.730679, 4.634153, 3.084073], [9.303698, 2.585536, 3.954671], [7.73017, 0.440809, 4.416463], [7.608799, -1.200055, 15.003532], [7.789227, 3.204407, 13.804821], [6.211858, 0.93671, 14.019355], [7.933234, -1.202785, 12.567305], [6.279144, 3.687894, 11.818123], [7.84606, 1.560474, 11.271929], [6.290159, -0.474232, 10.614728], [7.873862, 4.361555, 9.782268], [6.266669, 2.28739, 9.095339], [7.85592, 0.175836, 8.520568], [6.32584, 5.114748, 7.969279], [7.822391, 2.874568, 6.807434], [6.212456, 0.732538, 6.476207], [9.343658, 5.192138, 5.220254]]}, "relaxed_by_dft_angstrom": {"symbols": ["Mo", "Mo", "Mo", "Mo", "Mo", "Mo", "Mo", "Mo", "Mo", "Mo", "Mo", "Mo", "Mo", "Mo", "Mo", "Mo", "Mo", "Mo", "Mo", "Mo", "Mo", "Mo", "Mo", "Mo", "Mo", "Mo", "Mo", "Mo", "Mo", "Mo", "Mo", "Mo", "Mo", "Mo", "Mo", "Mo", "Mo", "Mo", "Mo", "Mo", "Mo", "Mo", "Mo", "Mo", "Mo", "Mo", "Mo", "Mo", "Mo", "Mo", "Mo", "Mo", "Mo", "Mo", "Mo", "Pb", "Mo", "Mo", "Mo", "Mo", "Mo", "Mo", "Mo", "Mo", "Mo", "Mo", "Mo", "Mo", "Mo", "Mo", "Mo", "Mo", "Mo", "Mo", "Mo", "Mo", "Mo", "Mo", "Mo", "Mo", "Mo", "Mo", "Mo", "Mo"], "cell": [[9.4533, 0.0, 0.0], [0.0, 7.046074, 0.0], [0.0, -3.053299, 20.233088]], "positions": [[2.955466, 3.663381, 15.78427], [1.396224, 1.5096, 16.30947], [2.935578, -0.52679, 17.04764], [1.377222, 4.374814, 17.793095], [2.964712, 2.251102, 18.472082], [1.396909, 0.158123, 19.15542], [2.967579, -1.940208, 19.872178], [1.394642, 6.042645, 0.324339], [2.969137, 3.920022, 1.042354], [1.406979, 1.837579, 1.753638], [2.974681, -0.286809, 2.416339], [1.406149, 4.63211, 3.112249], [3.004202, 2.577286, 3.951592], [1.423766, 0.444368, 4.43424], [1.257487, -1.193162, 15.020085], [1.477123, 3.201851, 13.780318], [9.364081, 0.948376, 13.58604], [1.676436, -1.204212, 12.59025], [9.459525, 3.683284, 11.785868], [1.558865, 1.543288, 11.249948], [9.481562, -0.501696, 10.556109], [1.577224, 4.347261, 9.744376], [9.439948, 2.279829, 9.044719], [1.556554, 0.148766, 8.489156], [0.021777, 5.047056, 7.679544], [1.508248, 2.939736, 6.751639], [9.361882, 0.67603, 6.479394], [2.768842, 5.217023, 5.249021], [6.106915, 3.691554, 15.776508], [4.547275, 1.520586, 16.318236], [6.084655, -0.520519, 17.048492], [4.527624, 4.37814, 17.791603], [6.112526, 2.264137, 18.465958], [4.547584, 0.159228, 19.164913], [6.11884, -1.94385, 19.883877], [4.540804, 6.039529, 0.328147], [6.125287, 3.929482, 1.024118], [4.561012, 1.83552, 1.748553], [6.136777, -0.304426, 2.418881], [4.51121, 4.613097, 3.097305], [6.146323, 2.544218, 3.856731], [4.562767, 0.419473, 4.42987], [4.396879, -1.201913, 15.01221], [4.621024, 3.194694, 13.797849], [3.072428, 0.952704, 13.589646], [4.82077, -1.214799, 12.595116], [3.13721, 3.680622, 11.788361], [4.704991, 1.545564, 11.270979], [3.161777, -0.499635, 10.57124], [4.723824, 4.360935, 9.778801], [3.133628, 2.275759, 9.056715], [4.708473, 0.160851, 8.517093], [3.161843, 5.057406, 7.73815], [4.643418, 2.91401, 6.827471], [3.089404, 0.700906, 6.476382], [6.108554, 5.119788, 5.317005], [9.255257, 3.668879, 15.776517], [7.694909, 1.520676, 16.32176], [9.233098, -0.521861, 17.050046], [7.680192, 4.377893, 17.793693], [9.266333, 2.254042, 18.472087], [7.692314, 0.16018, 19.159996], [9.27276, -1.937321, 19.868694], [7.698935, 6.041152, 0.321358], [9.282936, 3.921691, 1.045012], [7.702209, 1.831883, 1.740368], [9.29468, -0.281926, 2.404223], [7.736812, 4.60923, 3.07012], [9.299473, 2.561126, 3.948421], [7.75149, 0.424335, 4.424942], [7.578122, -1.201936, 15.024883], [7.781193, 3.16979, 13.798904], [6.20381, 0.925025, 14.03099], [8.00055, -1.212224, 12.577478], [6.300036, 3.667116, 11.815215], [7.874249, 1.539552, 11.268049], [6.325235, -0.484045, 10.641883], [7.889085, 4.354429, 9.774526], [6.285723, 2.285287, 9.099142], [7.850652, 0.154895, 8.520433], [6.304398, 5.134381, 7.965323], [7.841751, 2.919887, 6.817316], [6.222628, 0.825764, 6.48172], [9.365905, 5.202815, 5.179126]]}}, {"cell": "Σ5(210) tilt boundary with one Pb", "site": "in place of one Mo, 0.1 Å from site 4, 12 neighbours at 2.65–3.34 Å and the next at 3.85", "energy_from_the_grain_eV": -1.583, "k_mesh": [4, 5, 2], "energy_eV": -424211.9472059082, "stress_GPa": [[0.9995, -0.012, 0.5091], [-0.012, 1.4476, -0.1188], [0.5091, -0.1188, -2.8884]], "total_site_moment_bohr_magnetons": 0.0, "start_made_by": "relaxation in the learned potential PET-OMat", "start_angstrom": {"symbols": ["Mo", "Mo", "Mo", "Mo", "Mo", "Mo", "Mo", "Mo", "Mo", "Mo", "Mo", "Mo", "Mo", "Mo", "Mo", "Mo", "Mo", "Mo", "Mo", "Mo", "Mo", "Mo", "Mo", "Mo", "Pb", "Mo", "Mo", "Mo", "Mo", "Mo", "Mo", "Mo", "Mo", "Mo", "Mo", "Mo", "Mo", "Mo", "Mo", "Mo", "Mo", "Mo", "Mo", "Mo", "Mo", "Mo", "Mo", "Mo", "Mo", "Mo", "Mo", "Mo", "Mo", "Mo", "Mo", "Mo", "Mo", "Mo", "Mo", "Mo", "Mo", "Mo", "Mo", "Mo", "Mo", "Mo", "Mo", "Mo", "Mo", "Mo", "Mo", "Mo", "Mo", "Mo", "Mo", "Mo", "Mo", "Mo", "Mo", "Mo", "Mo", "Mo", "Mo", "Mo"], "cell": [[9.4533, 0.0, 0.0], [0.0, 7.046074, 0.0], [0.0, -3.053299, 20.233088]], "positions": [[2.992391, 3.584674, 15.830627], [1.434765, 1.427436, 16.318549], [2.976364, -0.617119, 17.089991], [1.414887, 4.290564, 17.829442], [2.997909, 2.157255, 18.490511], [1.424241, 0.063906, 19.185051], [2.995234, -2.045641, 19.907931], [1.420294, 5.92554, 0.353694], [3.004811, 3.821316, 1.067171], [1.424365, 1.722166, 1.761478], [2.992788, -0.401012, 2.445308], [1.413297, 4.508381, 3.157317], [3.013802, 2.452536, 3.928848], [1.41718, 0.307601, 4.465858], [1.336959, -1.214771, 15.038604], [1.479815, 3.30391, 13.821624], [9.360389, 1.048799, 13.587926], [1.583917, -1.066913, 12.618903], [9.414081, 3.83025, 11.839413], [1.524042, 1.696032, 11.277003], [9.420614, -0.352885, 10.602616], [1.578068, 4.494442, 9.836058], [9.402857, 2.428377, 9.10763], [1.557693, 0.341624, 8.552244], [0.005617, 5.085085, 7.641722], [1.535409, 2.972066, 6.184167], [9.358092, 0.812545, 6.49463], [2.902233, 5.153085, 5.276331], [6.139202, 3.584674, 15.830627], [4.584473, 1.426511, 16.322457], [6.126468, -0.617119, 17.089991], [4.565925, 4.290591, 17.831968], [6.147043, 2.157255, 18.490511], [4.573267, 0.065892, 19.192331], [6.141602, -2.045641, 19.907931], [4.568418, 5.921258, 0.363405], [6.141723, 3.821316, 1.067171], [4.572476, 1.721798, 1.770533], [6.139062, -0.401012, 2.445308], [4.551416, 4.503496, 3.203354], [6.155144, 2.452536, 3.928848], [4.565797, 0.300342, 4.481113], [4.490073, -1.214287, 15.036567], [4.631442, 3.291162, 13.827685], [3.058321, 1.056565, 13.627679], [4.732267, -1.068331, 12.606964], [3.119552, 3.815658, 11.824577], [4.676207, 1.69562, 11.259732], [3.124717, -0.354666, 10.595385], [4.693964, 4.501224, 9.777345], [3.097079, 2.438732, 9.055269], [4.687431, 0.32006, 8.525887], [3.219981, 5.195291, 7.768419], [4.633739, 3.044638, 6.811056], [3.056695, 0.748865, 6.485471], [6.077912, 5.153085, 5.276331], [9.292447, 3.583143, 15.834588], [7.734181, 1.427436, 16.318549], [9.278066, -0.613715, 17.088722], [7.716962, 4.290564, 17.829442], [9.299126, 2.155926, 18.49029], [7.722293, 0.063906, 19.185051], [9.295068, -2.042067, 19.889593], [7.716542, 5.92554, 0.353694], [9.299917, 3.821653, 1.058371], [7.720587, 1.722166, 1.761478], [9.292575, -0.385461, 2.407097], [7.689534, 4.508381, 3.157317], [9.311123, 2.440802, 3.891395], [7.714414, 0.307601, 4.465858], [7.643187, -1.214771, 15.038604], [7.783068, 3.30391, 13.821624], [6.209157, 1.056565, 13.627679], [7.880617, -1.066913, 12.618903], [6.25531, 3.815658, 11.824577], [7.828371, 1.696032, 11.277003], [6.263211, -0.354666, 10.595385], [7.80986, 4.494442, 9.836058], [6.255335, 2.438732, 9.055269], [7.817169, 0.341624, 8.552244], [6.244553, 5.195291, 7.768419], [7.732069, 2.972066, 6.184167], [6.206188, 0.748865, 6.485471], [9.216723, 5.206976, 5.026286]]}, "relaxed_by_dft_angstrom": {"symbols": ["Mo", "Mo", "Mo", "Mo", "Mo", "Mo", "Mo", "Mo", "Mo", "Mo", "Mo", "Mo", "Mo", "Mo", "Mo", "Mo", "Mo", "Mo", "Mo", "Mo", "Mo", "Mo", "Mo", "Mo", "Pb", "Mo", "Mo", "Mo", "Mo", "Mo", "Mo", "Mo", "Mo", "Mo", "Mo", "Mo", "Mo", "Mo", "Mo", "Mo", "Mo", "Mo", "Mo", "Mo", "Mo", "Mo", "Mo", "Mo", "Mo", "Mo", "Mo", "Mo", "Mo", "Mo", "Mo", "Mo", "Mo", "Mo", "Mo", "Mo", "Mo", "Mo", "Mo", "Mo", "Mo", "Mo", "Mo", "Mo", "Mo", "Mo", "Mo", "Mo", "Mo", "Mo", "Mo", "Mo", "Mo", "Mo", "Mo", "Mo", "Mo", "Mo", "Mo", "Mo"], "cell": [[9.4533, 0.0, 0.0], [0.0, 7.046074, 0.0], [0.0, -3.053299, 20.233088]], "positions": [[2.973822, 3.564265, 15.835124], [1.41826, 1.411496, 16.315461], [2.932225, -0.635729, 17.088795], [1.38929, 4.275802, 17.832097], [2.977757, 2.138465, 18.488681], [1.406713, 0.046323, 19.180354], [2.978307, -2.061959, 19.899161], [1.404839, 5.906857, 0.353366], [2.987355, 3.798487, 1.067881], [1.409621, 1.696503, 1.759379], [2.990809, -0.417194, 2.438809], [1.411282, 4.48232, 3.162139], [2.994264, 2.401676, 3.921747], [1.423585, 0.259164, 4.48285], [1.246332, -1.224761, 15.02927], [1.501099, 3.304796, 13.830576], [9.372412, 1.060024, 13.574516], [1.647371, -1.043285, 12.61337], [9.439428, 3.86399, 11.86471], [1.545496, 1.725699, 11.284159], [9.45414, -0.348943, 10.587055], [1.608699, 4.517191, 9.84402], [9.429738, 2.45593, 9.14701], [1.562018, 0.373624, 8.548658], [-0.005114, 5.097084, 7.65487], [1.532994, 3.010027, 6.117239], [9.365381, 0.917742, 6.499196], [2.980768, 5.143743, 5.223227], [6.123113, 3.573668, 15.830221], [4.564428, 1.413476, 16.317674], [6.082963, -0.633159, 17.086402], [4.539722, 4.275316, 17.836727], [6.126786, 2.140847, 18.485658], [4.5547, 0.050979, 19.186305], [6.121257, -2.063398, 19.900405], [4.554517, 5.902077, 0.363297], [6.124993, 3.798951, 1.065541], [4.562852, 1.69771, 1.765984], [6.135172, -0.41934, 2.444187], [4.56473, 4.476629, 3.195007], [6.155838, 2.411205, 3.92656], [4.577376, 0.275845, 4.491941], [4.397184, -1.227012, 15.039798], [4.64211, 3.290052, 13.834563], [3.069662, 1.059875, 13.622506], [4.796627, -1.04434, 12.622021], [3.147709, 3.844204, 11.832807], [4.70249, 1.716105, 11.265457], [3.16153, -0.329826, 10.603119], [4.717833, 4.529312, 9.782912], [3.120597, 2.466119, 9.057786], [4.69848, 0.326953, 8.540267], [3.229695, 5.231202, 7.751565], [4.650319, 3.081777, 6.833228], [3.061772, 0.78296, 6.502571], [6.082035, 5.153189, 5.264801], [9.276704, 3.56309, 15.83761], [7.714631, 1.416798, 16.312793], [9.237625, -0.627948, 17.086961], [7.690554, 4.276987, 17.830378], [9.278176, 2.140403, 18.490312], [7.702618, 0.047938, 19.180135], [9.275911, -2.059135, 19.877751], [7.701978, 5.907917, 0.352682], [9.282623, 3.800483, 1.056289], [7.710062, 1.698018, 1.759791], [9.28837, -0.398646, 2.394119], [7.708731, 4.485179, 3.157907], [9.30064, 2.404447, 3.878956], [7.731511, 0.258771, 4.480746], [7.56954, -1.215037, 15.039505], [7.791049, 3.317132, 13.833632], [6.217323, 1.068441, 13.642253], [7.943306, -1.041847, 12.618705], [6.277172, 3.838632, 11.836452], [7.860591, 1.723517, 11.29035], [6.292424, -0.327842, 10.611469], [7.830262, 4.5181, 9.863071], [6.275435, 2.452628, 9.061681], [7.825576, 0.369398, 8.555347], [6.26177, 5.229469, 7.79903], [7.714387, 3.032998, 6.107122], [6.205477, 0.769015, 6.498976], [9.271339, 5.22483, 5.010645]]}}, {"cell": "Σ5(210) tilt boundary with one Pb", "site": "in place of one Mo, 0.2 Å from site 2, 16 neighbours at 2.91–3.60 Å and the next at 4.54", "energy_from_the_grain_eV": -1.575, "k_mesh": [4, 5, 2], "energy_eV": -424212.0086756117, "stress_GPa": [[1.2556, -0.003, 0.2608], [-0.003, 1.5377, 0.5886], [0.2608, 0.5886, -1.7596]], "total_site_moment_bohr_magnetons": 0.0, "start_made_by": "relaxation in the learned potential PET-OMat", "start_angstrom": {"symbols": ["Mo", "Mo", "Mo", "Mo", "Mo", "Mo", "Mo", "Mo", "Mo", "Mo", "Mo", "Mo", "Mo", "Mo", "Mo", "Mo", "Mo", "Mo", "Mo", "Mo", "Mo", "Mo", "Mo", "Mo", "Mo", "Mo", "Mo", "Mo", "Mo", "Mo", "Mo", "Mo", "Mo", "Mo", "Mo", "Mo", "Mo", "Mo", "Mo", "Mo", "Mo", "Mo", "Mo", "Mo", "Mo", "Mo", "Mo", "Mo", "Mo", "Mo", "Mo", "Mo", "Mo", "Pb", "Mo", "Mo", "Mo", "Mo", "Mo", "Mo", "Mo", "Mo", "Mo", "Mo", "Mo", "Mo", "Mo", "Mo", "Mo", "Mo", "Mo", "Mo", "Mo", "Mo", "Mo", "Mo", "Mo", "Mo", "Mo", "Mo", "Mo", "Mo", "Mo", "Mo"], "cell": [[9.4533, 0.0, 0.0], [0.0, 7.046074, 0.0], [0.0, -3.053299, 20.233088]], "positions": [[2.973011, 3.616734, 15.805403], [1.415581, 1.463, 16.317491], [2.94939, -0.570346, 17.068536], [1.393441, 4.338959, 17.812336], [2.978999, 2.210653, 18.481096], [1.405397, 0.118768, 19.176404], [2.975506, -1.98256, 19.892691], [1.401984, 5.995589, 0.343572], [2.983871, 3.889517, 1.052237], [1.408273, 1.799282, 1.762132], [2.973919, -0.341639, 2.426918], [1.380436, 4.58953, 3.149526], [2.96873, 2.526335, 3.876248], [1.40394, 0.401038, 4.452988], [1.293473, -1.216726, 15.01972], [1.483704, 3.24061, 13.801962], [9.372292, 1.001678, 13.656678], [1.631282, -1.146394, 12.590734], [9.44095, 3.738325, 11.795497], [1.551488, 1.613194, 11.251034], [9.454513, -0.450335, 10.567975], [1.571407, 4.4098, 9.754989], [9.428885, 2.350743, 9.059128], [1.557251, 0.217284, 8.518188], [0.044836, 5.094841, 7.677288], [1.501472, 2.945598, 6.763229], [9.367639, 0.688796, 6.489077], [2.7523, 5.233165, 5.246655], [6.124373, 3.616808, 15.805301], [4.567023, 1.462035, 16.316687], [6.100596, -0.570243, 17.067351], [4.545356, 4.335189, 17.814399], [6.130502, 2.210666, 18.480937], [4.556521, 0.118201, 19.176065], [6.126037, -1.982129, 19.891653], [4.552097, 5.985435, 0.355258], [6.131468, 3.889743, 1.051856], [4.558247, 1.792811, 1.75732], [6.130851, -0.340466, 2.424568], [4.534591, 4.582907, 3.185062], [6.183813, 2.526396, 3.87356], [4.558514, 0.352284, 4.422653], [4.436233, -1.211673, 15.023505], [4.637134, 3.248226, 13.80784], [3.069031, 1.003811, 13.622085], [4.788191, -1.15218, 12.593393], [3.134848, 3.743701, 11.809151], [4.702473, 1.607883, 11.274872], [3.146717, -0.444596, 10.598993], [4.725555, 4.412842, 9.782322], [3.112057, 2.335123, 9.085924], [4.710976, 0.21143, 8.559549], [3.141943, 5.158612, 7.782936], [4.64368, 3.07523, 6.44427], [3.061215, 0.61535, 6.490518], [6.180402, 5.244415, 5.236302], [9.275514, 3.618969, 15.804373], [7.718276, 1.46305, 16.317257], [9.251391, -0.568154, 17.059437], [7.697464, 4.339095, 17.811773], [9.281484, 2.209921, 18.48128], [7.707996, 0.118831, 19.175534], [9.277495, -1.981299, 19.886096], [7.702556, 5.995818, 0.342664], [9.284958, 3.890443, 1.06364], [7.708602, 1.799567, 1.759985], [9.27951, -0.322387, 2.434164], [7.692396, 4.589938, 3.145463], [9.303638, 2.559558, 3.950563], [7.715095, 0.406725, 4.450792], [7.582129, -1.216639, 15.018285], [7.792363, 3.240232, 13.801586], [6.222295, 1.00366, 13.620288], [7.944572, -1.145333, 12.590484], [6.293505, 3.74399, 11.809433], [7.853814, 1.613601, 11.250372], [6.309087, -0.445584, 10.597927], [7.87807, 4.409514, 9.754731], [6.294554, 2.334716, 9.087227], [7.86419, 0.213452, 8.517644], [6.39294, 5.153399, 7.774073], [7.792705, 2.945775, 6.769265], [6.223947, 0.617321, 6.491797], [9.18626, 5.18299, 5.247526]]}, "relaxed_by_dft_angstrom": {"symbols": ["Mo", "Mo", "Mo", "Mo", "Mo", "Mo", "Mo", "Mo", "Mo", "Mo", "Mo", "Mo", "Mo", "Mo", "Mo", "Mo", "Mo", "Mo", "Mo", "Mo", "Mo", "Mo", "Mo", "Mo", "Mo", "Mo", "Mo", "Mo", "Mo", "Mo", "Mo", "Mo", "Mo", "Mo", "Mo", "Mo", "Mo", "Mo", "Mo", "Mo", "Mo", "Mo", "Mo", "Mo", "Mo", "Mo", "Mo", "Mo", "Mo", "Mo", "Mo", "Mo", "Mo", "Pb", "Mo", "Mo", "Mo", "Mo", "Mo", "Mo", "Mo", "Mo", "Mo", "Mo", "Mo", "Mo", "Mo", "Mo", "Mo", "Mo", "Mo", "Mo", "Mo", "Mo", "Mo", "Mo", "Mo", "Mo", "Mo", "Mo", "Mo", "Mo", "Mo", "Mo"], "cell": [[9.4533, 0.0, 0.0], [0.0, 7.046074, 0.0], [0.0, -3.053299, 20.233088]], "positions": [[2.956588, 3.626068, 15.799079], [1.394012, 1.473912, 16.315209], [2.919334, -0.564643, 17.064863], [1.367063, 4.343048, 17.809052], [2.954265, 2.21541, 18.478205], [1.38294, 0.121765, 19.176092], [2.952569, -1.98525, 19.892015], [1.377261, 5.994707, 0.342291], [2.958255, 3.886933, 1.046944], [1.388886, 1.797258, 1.763199], [2.958253, -0.346088, 2.436525], [1.362538, 4.587521, 3.14803], [2.93758, 2.519045, 3.877509], [1.391639, 0.372346, 4.455904], [1.244596, -1.208348, 15.021307], [1.486526, 3.243717, 13.798978], [9.387045, 0.997727, 13.652815], [1.704646, -1.147172, 12.603055], [9.472845, 3.732943, 11.793172], [1.584697, 1.605676, 11.26287], [9.500096, -0.454852, 10.577338], [1.61213, 4.408498, 9.763935], [9.465225, 2.34598, 9.054603], [1.579932, 0.215853, 8.525887], [0.097914, 5.097414, 7.697699], [1.528638, 2.959866, 6.790896], [9.379773, 0.703527, 6.489763], [2.724534, 5.207459, 5.246233], [6.107428, 3.624501, 15.797815], [4.545046, 1.46916, 16.311606], [6.071238, -0.564439, 17.062775], [4.51944, 4.338867, 17.811791], [6.103939, 2.215303, 18.476501], [4.531472, 0.120792, 19.174487], [6.10184, -1.9823, 19.886307], [4.527096, 5.988995, 0.353514], [6.109132, 3.88857, 1.04605], [4.536537, 1.788212, 1.752523], [6.109876, -0.339694, 2.423029], [4.503084, 4.572597, 3.184123], [6.170073, 2.517528, 3.864452], [4.553152, 0.364522, 4.441938], [4.390146, -1.20652, 15.023137], [4.640615, 3.246025, 13.804247], [3.087605, 1.00601, 13.637005], [4.855043, -1.146914, 12.599972], [3.165467, 3.740481, 11.807725], [4.737615, 1.604453, 11.276532], [3.194973, -0.445521, 10.59963], [4.770006, 4.408058, 9.762844], [3.142239, 2.328489, 9.088693], [4.734664, 0.224468, 8.536646], [3.153435, 5.17666, 7.802163], [4.654738, 3.080692, 6.457931], [3.052432, 0.637964, 6.479357], [6.177365, 5.248654, 5.195734], [9.257767, 3.629351, 15.801942], [7.696956, 1.472565, 16.315293], [9.221249, -0.559412, 17.056084], [7.671744, 4.342368, 17.808105], [9.256647, 2.215054, 18.478765], [7.683292, 0.122801, 19.171394], [9.255068, -1.980413, 19.883004], [7.677961, 5.996504, 0.338615], [9.260923, 3.890127, 1.060078], [7.685396, 1.797354, 1.750802], [9.260132, -0.327182, 2.432608], [7.670704, 4.583719, 3.130568], [9.29125, 2.570526, 3.956349], [7.719228, 0.403959, 4.444725], [7.539903, -1.210909, 15.020881], [7.798747, 3.237118, 13.795485], [6.233496, 0.998743, 13.631268], [8.008085, -1.147017, 12.606468], [6.320864, 3.739952, 11.80624], [7.884875, 1.598956, 11.253021], [6.354931, -0.452462, 10.592902], [7.923113, 4.402862, 9.769947], [6.338416, 2.330698, 9.084672], [7.892921, 0.187916, 8.516859], [6.445258, 5.134192, 7.760938], [7.82645, 2.951286, 6.804204], [6.253582, 0.619332, 6.486692], [9.136785, 5.170499, 5.257818]]}}], "run_times": ["r²SCAN equation of state in the DFT code (1 atoms): 13 s on 16 vCPUs (Intel Xeon).", "vibrations with the learned potential PET-OMat (128 atoms): 84 s on 16 vCPUs (AMD EPYC).", "search for sites, and vibrations, with the learned potential PET-OMat, 4 runs (84 to 128 atoms): 137 to 194 s each on 16 vCPUs (AMD EPYC, Intel Xeon).", "r²SCAN relaxation, 10 runs (84 to 128 atoms): 46 to 833 s each on 16 vCPUs (AMD EPYC, Intel Xeon).", "search for the boundary's structure with the learned potential PET-OMat, 3 runs (84 to 108 atoms): 34 to 50 s each on 16 vCPUs (AMD EPYC).", "r²SCAN relaxation, 4 runs (96 atoms): 144 to 1,040 s each on 60 vCPUs (AMD EPYC, Intel Xeon)."]}